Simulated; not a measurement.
{"material": "V in W at 850 K", "family": "solutes at the grain boundaries of liners, plugs and other chip metals", "design": {"metal": "W", "solute": "V", "kelvin": 850}, "subject": "A solute's segregation to high-angle grain boundaries of a metal", "method": "The DFT code: r²SCAN with PAW at 420 eV and Gaussian smearing of 0.2 eV, extrapolated to none, with spin where the host is Co, and a starting spin on solutes that may keep one. One solute lies in a crystal of 96 to 128 atoms, or at one of three high-angle boundaries in a periodic bicrystal of 80 to 112. The learned potential PET-OMat (or PET-MAD, for Ti, and for O and F in Co, Mo and W) picks up to four sites at each, and DFT relaxes them. The boundaries' widths, the harmonic vibrations and the thermal expansion come from such a potential. White and Coghlan's isotherm combines the sites. Each energy is corrected, from DFT's stress, for the strain that the cell would release if the grain could swell or the boundary widen. The boundary's stiffness is the potential's.", "check_against_measurements": {"summary": "No usable free energy of one solute was found measured in any of these metals, so the checks are on others. On fourteen pairs in Cu, Ni, Al, Pt and Nb, the change between two solutes was 0.28 eV off, against 0.46 for predicting no change, and on ten in Fe it was 0.55 against 0.35, mostly since P and S were 1.1 and 0.7 eV too strong, with nearly every large change in the right direction. The measured values were about 0.6 of ours, so the error grows with the strength. Four pairs in hcp metals were checked, which is too few for a verdict. Ca and Y in Mg (−0.37 and −0.25 eV) were near the −0.32 and −0.27 that we derived from single boundaries' profiles (Mouhib 2024, whose own value from the peak is about −0.16, and Robson 2016). Co and Cr in Zr were too strong by 1.2 and 0.5 eV, against tracer diffusion's −0.07 and 0 (Corvalán Moya 2007), and the cause is unchecked. In an as-grown Ru film, which needn't be at equilibrium, one impurity that segregates in our calculation wasn't enriched at the boundaries (Wang and co-workers). Nothing checks the deepest site or the added volume, and the clean boundaries' energies, which the reports print, failed a check against hot metals, by threefold in W and Mo.", "properties": {"free energy of segregation to the boundaries": {"bar": "unchecked", "least_change_taken_as_resolved": "0.7 eV"}}, "failed": {"a clean boundary's energy": "an error in a change of 0.60 in the logarithm, against a bar of 0.30 and 0.50 for predicting no change"}}, "limits": "Three ordered boundaries stand for a polycrystal's. The sites fill independently, so solutes neither attract nor repel one another, beyond their own images 5 to 10 Å away. Whether the solute would dissolve or precipitate isn't tested. A site is set aside if the boundary rebuilds around it and stays so without the solute. In the small cell one grain can slide about 1 Å towards a solute. Such sites are kept, and their number is rough. A solute with no preference comes out near −0.05 eV, since the sites that are counted can make several monolayers. The boundaries in Ti, hcp Co and Au include twins or other boundaries of low energy, since some that are more general rebuild in the potential. r²SCAN in the DFT code gives hcp Co a fault of −75 mJ/m², against a measured 27 (Korner 1983), and magnetises Pd, which is held nonmagnetic here. The causes are unchecked. A solute with spin starts from one state in each cell, and no lower one is sought. In test cells of non-magnetic metals, of which only Cu's had a grain boundary, other starts lowered none by more than 0.13 eV, except Co in Au (0.7 eV). At the twist boundaries of Ti and hcp Co, the k-mesh lacks some of the cell's symmetry along its long axis, which the DFT code may warn of. The effect wasn't measured.", "values": [{"property": "volume that one dissolved atom adds", "value": -2.606, "unit": "Å³"}, {"property": "free energy of segregation to the boundaries", "value": -0.044, "unit": "eV"}, {"property": "segregation energy at the deepest site that was calculated", "value": -0.051, "unit": "eV"}], "free_energy_of_segregation_eV_by_kelvin": {"400": -0.013, "500": -0.017, "600": -0.024, "700": -0.031, "800": -0.039, "900": -0.049}, "report": "W is bcc here, with a = 3.169 Å and a bulk modulus of 320 GPa.\nIn the grain, V (in place of one W, 14 neighbours at 2.73–3.16 Å and the next at 4.48) changes the volume by -2.61 Å³, or -16% of one W atom's. The learned potential PET-OMat relaxed that cell, and r²SCAN's forces on it were too small to ask for a further step.\nThe energy to move one V from the grain to each site, without vibrations, so that a negative one attracts it. The learned potential PET-OMat picked and first relaxed these sites, and r²SCAN in the DFT code relaxed them further wherever its forces asked for that. A site's number names a place in that clean boundary, and is the same for every solute in this metal. Its count can take in other sites that are nearly alike.\n  Σ3(111) tilt, clean 2.58 J/m² at 0 K:\n    +0.01 eV, counted as 11.5 sites/nm² (in place of one W, 0.1 Å from site 1, with like sites only 2.49 Å apart, 11 neighbours at 2.43–3.03 Å and the next at 4.17)\n    +0.13 eV, counted as 11.5 sites/nm² (in place of one W, 0.0 Å from site 5, with like sites only 2.75 Å apart, 14 neighbours at 2.72–3.17 Å and the next at 4.36)\n    +0.20 eV, counted as 11.5 sites/nm² (in place of one W, 0.0 Å from site 2, 13 neighbours at 2.68–3.28 Å and the next at 4.00)\n  Σ5(310) tilt, clean 2.38 J/m² at 0 K:\n    +0.04 eV, counted as 12.6 sites/nm² (in place of one W, 0.0 Å from site 1, with like sites only 2.57 Å apart, 13 neighbours at 2.53–3.46 Å and the next at 4.04)\n    +0.10 eV, counted as 12.6 sites/nm² (in place of one W, 0.0 Å from site 4, 14 neighbours at 2.63–3.34 Å and the next at 4.39)\n    +0.19 eV, counted as 12.6 sites/nm² (in place of one W, 0.0 Å from site 3, 13 neighbours at 2.64–3.18 Å and the next at 4.05)\n  Σ5(210) tilt, clean 2.93 J/m² at 0 K:\n    -0.05 eV, counted as 8.9 sites/nm² (in place of one W, 0.1 Å from site 6, 13 neighbours at 2.53–3.29 Å and the next at 4.11)\n    -0.02 eV, counted as 4.5 sites/nm² (in place of one W, 0.1 Å from site 11, 14 neighbours at 2.64–3.27 Å and the next at 4.19)\n    -0.01 eV, counted as 4.5 sites/nm² (in place of one W, 0.1 Å from site 9, with like sites only 2.80 Å apart, 14 neighbours at 2.61–3.31 Å and the next at 4.27)\n    Sites set aside, since the metal stayed rebuilt in the potential once the solute was gone: 1.\nTo the three boundaries together, at 850 K and a quarter of a monolayer, the free energy of segregation is -0.04 eV. It would be -0.02 without the vibrations and thermal expansion, which are the learned potential's, on the structures that it relaxed.", "cells": [{"cell": "clean grain", "k_mesh": [6, 6, 6], "energy_eV": -1330853.9643856292, "stress_GPa": [[0.0317, 0.0, -0.0], [0.0, 0.0317, 0.0], [-0.0, 0.0, 0.0317]], "total_site_moment_bohr_magnetons": 0.0, "start_made_by": "the ideal lattice", "start_angstrom": {"symbols": ["W", "W", "W", "W", "W", "W", "W", "W", "W", "W", "W", "W", "W", "W", "W", "W", "W", "W", "W", "W", "W", "W", "W", "W", "W", "W", "W", "W", "W", "W", "W", "W", "W", "W", "W", "W", "W", "W", "W", "W", "W", "W", "W", "W", "W", "W", "W", "W", "W", "W", "W", "W", "W", "W", "W", "W", "W", "W", "W", "W", "W", "W", "W", "W", "W", "W", "W", "W", "W", "W", "W", "W", "W", "W", "W", "W", "W", "W", "W", "W", "W", "W", "W", "W", "W", "W", "W", "W", "W", "W", "W", "W", "W", "W", "W", "W", "W", "W", "W", "W", "W", "W", "W", "W", "W", "W", "W", "W", "W", "W", "W", "W", "W", "W", "W", "W", "W", "W", "W", "W", "W", "W", "W", "W", "W", "W", "W", "W"], "cell": [[12.6752, 0.0, 0.0], [0.0, 12.6752, 0.0], [0.0, 0.0, 12.6752]], "positions": [[0.0, 0.0, 0.0], [1.5844, 1.5844, 1.5844], [0.0, 0.0, 3.1688], [1.5844, 1.5844, 4.7532], [0.0, 0.0, 6.3376], [1.5844, 1.5844, 7.922], [0.0, 0.0, 9.5064], [1.5844, 1.5844, 11.0908], [0.0, 3.1688, 0.0], [1.5844, 4.7532, 1.5844], [0.0, 3.1688, 3.1688], [1.5844, 4.7532, 4.7532], [0.0, 3.1688, 6.3376], [1.5844, 4.7532, 7.922], [0.0, 3.1688, 9.5064], [1.5844, 4.7532, 11.0908], [0.0, 6.3376, 0.0], [1.5844, 7.922, 1.5844], [0.0, 6.3376, 3.1688], [1.5844, 7.922, 4.7532], [0.0, 6.3376, 6.3376], [1.5844, 7.922, 7.922], [0.0, 6.3376, 9.5064], [1.5844, 7.922, 11.0908], [0.0, 9.5064, 0.0], [1.5844, 11.0908, 1.5844], [0.0, 9.5064, 3.1688], [1.5844, 11.0908, 4.7532], [0.0, 9.5064, 6.3376], [1.5844, 11.0908, 7.922], [0.0, 9.5064, 9.5064], [1.5844, 11.0908, 11.0908], [3.1688, 0.0, 0.0], [4.7532, 1.5844, 1.5844], [3.1688, 0.0, 3.1688], [4.7532, 1.5844, 4.7532], [3.1688, 0.0, 6.3376], [4.7532, 1.5844, 7.922], [3.1688, 0.0, 9.5064], [4.7532, 1.5844, 11.0908], [3.1688, 3.1688, 0.0], [4.7532, 4.7532, 1.5844], [3.1688, 3.1688, 3.1688], [4.7532, 4.7532, 4.7532], [3.1688, 3.1688, 6.3376], [4.7532, 4.7532, 7.922], [3.1688, 3.1688, 9.5064], [4.7532, 4.7532, 11.0908], [3.1688, 6.3376, 0.0], [4.7532, 7.922, 1.5844], [3.1688, 6.3376, 3.1688], [4.7532, 7.922, 4.7532], [3.1688, 6.3376, 6.3376], [4.7532, 7.922, 7.922], [3.1688, 6.3376, 9.5064], [4.7532, 7.922, 11.0908], [3.1688, 9.5064, 0.0], [4.7532, 11.0908, 1.5844], [3.1688, 9.5064, 3.1688], [4.7532, 11.0908, 4.7532], [3.1688, 9.5064, 6.3376], [4.7532, 11.0908, 7.922], [3.1688, 9.5064, 9.5064], [4.7532, 11.0908, 11.0908], [6.3376, 0.0, 0.0], [7.922, 1.5844, 1.5844], [6.3376, 0.0, 3.1688], [7.922, 1.5844, 4.7532], [6.3376, 0.0, 6.3376], [7.922, 1.5844, 7.922], [6.3376, 0.0, 9.5064], [7.922, 1.5844, 11.0908], [6.3376, 3.1688, 0.0], [7.922, 4.7532, 1.5844], [6.3376, 3.1688, 3.1688], [7.922, 4.7532, 4.7532], [6.3376, 3.1688, 6.3376], [7.922, 4.7532, 7.922], [6.3376, 3.1688, 9.5064], [7.922, 4.7532, 11.0908], [6.3376, 6.3376, 0.0], [7.922, 7.922, 1.5844], [6.3376, 6.3376, 3.1688], [7.922, 7.922, 4.7532], [6.3376, 6.3376, 6.3376], [7.922, 7.922, 7.922], [6.3376, 6.3376, 9.5064], [7.922, 7.922, 11.0908], [6.3376, 9.5064, 0.0], [7.922, 11.0908, 1.5844], [6.3376, 9.5064, 3.1688], [7.922, 11.0908, 4.7532], [6.3376, 9.5064, 6.3376], [7.922, 11.0908, 7.922], [6.3376, 9.5064, 9.5064], [7.922, 11.0908, 11.0908], [9.5064, 0.0, 0.0], [11.0908, 1.5844, 1.5844], [9.5064, 0.0, 3.1688], [11.0908, 1.5844, 4.7532], [9.5064, 0.0, 6.3376], [11.0908, 1.5844, 7.922], [9.5064, 0.0, 9.5064], [11.0908, 1.5844, 11.0908], [9.5064, 3.1688, 0.0], [11.0908, 4.7532, 1.5844], [9.5064, 3.1688, 3.1688], [11.0908, 4.7532, 4.7532], [9.5064, 3.1688, 6.3376], [11.0908, 4.7532, 7.922], [9.5064, 3.1688, 9.5064], [11.0908, 4.7532, 11.0908], [9.5064, 6.3376, 0.0], [11.0908, 7.922, 1.5844], [9.5064, 6.3376, 3.1688], [11.0908, 7.922, 4.7532], [9.5064, 6.3376, 6.3376], [11.0908, 7.922, 7.922], [9.5064, 6.3376, 9.5064], [11.0908, 7.922, 11.0908], [9.5064, 9.5064, 0.0], [11.0908, 11.0908, 1.5844], [9.5064, 9.5064, 3.1688], [11.0908, 11.0908, 4.7532], [9.5064, 9.5064, 6.3376], [11.0908, 11.0908, 7.922], [9.5064, 9.5064, 9.5064], [11.0908, 11.0908, 11.0908]]}, "relaxed_by_dft_angstrom": {"symbols": ["W", "W", "W", "W", "W", "W", "W", "W", "W", "W", "W", "W", "W", "W", "W", "W", "W", "W", "W", "W", "W", "W", "W", "W", "W", "W", "W", "W", "W", "W", "W", "W", "W", "W", "W", "W", "W", "W", "W", "W", "W", "W", "W", "W", "W", "W", "W", "W", "W", "W", "W", "W", "W", "W", "W", "W", "W", "W", "W", "W", "W", "W", "W", "W", "W", "W", "W", "W", "W", "W", "W", "W", "W", "W", "W", "W", "W", "W", "W", "W", "W", "W", "W", "W", "W", "W", "W", "W", "W", "W", "W", "W", "W", "W", "W", "W", "W", "W", "W", "W", "W", "W", "W", "W", "W", "W", "W", "W", "W", "W", "W", "W", "W", "W", "W", "W", "W", "W", "W", "W", "W", "W", "W", "W", "W", "W", "W", "W"], "cell": [[12.6752, 0.0, 0.0], [0.0, 12.6752, 0.0], [0.0, 0.0, 12.6752]], "positions": [[-0.0, -0.0, -0.0], [1.5844, 1.5844, 1.5844], [-0.0, -0.0, 3.1688], [1.5844, 1.5844, 4.7532], [-0.0, -0.0, 6.3376], [1.5844, 1.5844, 7.922], [-0.0, -0.0, 9.5064], [1.5844, 1.5844, 11.0908], [-0.0, 3.1688, -0.0], [1.5844, 4.7532, 1.5844], [-0.0, 3.1688, 3.1688], [1.5844, 4.7532, 4.7532], [-0.0, 3.1688, 6.3376], [1.5844, 4.7532, 7.922], [-0.0, 3.1688, 9.5064], [1.5844, 4.7532, 11.0908], [-0.0, 6.3376, -0.0], [1.5844, 7.922, 1.5844], [-0.0, 6.3376, 3.1688], [1.5844, 7.922, 4.7532], [-0.0, 6.3376, 6.3376], [1.5844, 7.922, 7.922], [-0.0, 6.3376, 9.5064], [1.5844, 7.922, 11.0908], [-0.0, 9.5064, -0.0], [1.5844, 11.0908, 1.5844], [-0.0, 9.5064, 3.1688], [1.5844, 11.0908, 4.7532], [-0.0, 9.5064, 6.3376], [1.5844, 11.0908, 7.922], [-0.0, 9.5064, 9.5064], [1.5844, 11.0908, 11.0908], [3.1688, -0.0, -0.0], [4.7532, 1.5844, 1.5844], [3.1688, -0.0, 3.1688], [4.7532, 1.5844, 4.7532], [3.1688, -0.0, 6.3376], [4.7532, 1.5844, 7.922], [3.1688, -0.0, 9.5064], [4.7532, 1.5844, 11.0908], [3.1688, 3.1688, -0.0], [4.7532, 4.7532, 1.5844], [3.1688, 3.1688, 3.1688], [4.7532, 4.7532, 4.7532], [3.1688, 3.1688, 6.3376], [4.7532, 4.7532, 7.922], [3.1688, 3.1688, 9.5064], [4.7532, 4.7532, 11.0908], [3.1688, 6.3376, -0.0], [4.7532, 7.922, 1.5844], [3.1688, 6.3376, 3.1688], [4.7532, 7.922, 4.7532], [3.1688, 6.3376, 6.3376], [4.7532, 7.922, 7.922], [3.1688, 6.3376, 9.5064], [4.7532, 7.922, 11.0908], [3.1688, 9.5064, -0.0], [4.7532, 11.0908, 1.5844], [3.1688, 9.5064, 3.1688], [4.7532, 11.0908, 4.7532], [3.1688, 9.5064, 6.3376], [4.7532, 11.0908, 7.922], [3.1688, 9.5064, 9.5064], [4.7532, 11.0908, 11.0908], [6.3376, -0.0, -0.0], [7.922, 1.5844, 1.5844], [6.3376, -0.0, 3.1688], [7.922, 1.5844, 4.7532], [6.3376, -0.0, 6.3376], [7.922, 1.5844, 7.922], [6.3376, -0.0, 9.5064], [7.922, 1.5844, 11.0908], [6.3376, 3.1688, -0.0], [7.922, 4.7532, 1.5844], [6.3376, 3.1688, 3.1688], [7.922, 4.7532, 4.7532], [6.3376, 3.1688, 6.3376], [7.922, 4.7532, 7.922], [6.3376, 3.1688, 9.5064], [7.922, 4.7532, 11.0908], [6.3376, 6.3376, -0.0], [7.922, 7.922, 1.5844], [6.3376, 6.3376, 3.1688], [7.922, 7.922, 4.7532], [6.3376, 6.3376, 6.3376], [7.922, 7.922, 7.922], [6.3376, 6.3376, 9.5064], [7.922, 7.922, 11.0908], [6.3376, 9.5064, -0.0], [7.922, 11.0908, 1.5844], [6.3376, 9.5064, 3.1688], [7.922, 11.0908, 4.7532], [6.3376, 9.5064, 6.3376], [7.922, 11.0908, 7.922], [6.3376, 9.5064, 9.5064], [7.922, 11.0908, 11.0908], [9.5064, -0.0, -0.0], [11.0908, 1.5844, 1.5844], [9.5064, -0.0, 3.1688], [11.0908, 1.5844, 4.7532], [9.5064, -0.0, 6.3376], [11.0908, 1.5844, 7.922], [9.5064, -0.0, 9.5064], [11.0908, 1.5844, 11.0908], [9.5064, 3.1688, -0.0], [11.0908, 4.7532, 1.5844], [9.5064, 3.1688, 3.1688], [11.0908, 4.7532, 4.7532], [9.5064, 3.1688, 6.3376], [11.0908, 4.7532, 7.922], [9.5064, 3.1688, 9.5064], [11.0908, 4.7532, 11.0908], [9.5064, 6.3376, -0.0], [11.0908, 7.922, 1.5844], [9.5064, 6.3376, 3.1688], [11.0908, 7.922, 4.7532], [9.5064, 6.3376, 6.3376], [11.0908, 7.922, 7.922], [9.5064, 6.3376, 9.5064], [11.0908, 7.922, 11.0908], [9.5064, 9.5064, -0.0], [11.0908, 11.0908, 1.5844], [9.5064, 9.5064, 3.1688], [11.0908, 11.0908, 4.7532], [9.5064, 9.5064, 6.3376], [11.0908, 11.0908, 7.922], [9.5064, 9.5064, 9.5064], [11.0908, 11.0908, 11.0908]]}}, {"cell": "grain with one V", "site": "in place of one W, 14 neighbours at 2.73–3.16 Å and the next at 4.48", "energy_from_the_grain_eV": 0.0, "dft_version": "0.2.0", "k_mesh": [6, 6, 6], "energy_eV": -1323374.2337480455, "stress_GPa": [[0.4409, -0.0, -0.0], [-0.0, 0.4409, 0.0], [-0.0, 0.0, 0.4409]], "total_site_moment_bohr_magnetons": 0.0, "start_made_by": "relaxation in the learned potential PET-OMat", "start_angstrom": {"symbols": ["V", "W", "W", "W", "W", "W", "W", "W", "W", "W", "W", "W", "W", "W", "W", "W", "W", "W", "W", "W", "W", "W", "W", "W", "W", "W", "W", "W", "W", "W", "W", "W", "W", "W", "W", "W", "W", "W", "W", "W", "W", "W", "W", "W", "W", "W", "W", "W", "W", "W", "W", "W", "W", "W", "W", "W", "W", "W", "W", "W", "W", "W", "W", "W", "W", "W", "W", "W", "W", "W", "W", "W", "W", "W", "W", "W", "W", "W", "W", "W", "W", "W", "W", "W", "W", "W", "W", "W", "W", "W", "W", "W", "W", "W", "W", "W", "W", "W", "W", "W", "W", "W", "W", "W", "W", "W", "W", "W", "W", "W", "W", "W", "W", "W", "W", "W", "W", "W", "W", "W", "W", "W", "W", "W", "W", "W", "W", "W"], "cell": [[12.6752, 0.0, 0.0], [0.0, 12.6752, 0.0], [0.0, 0.0, 12.6752]], "positions": [[0.000457, 0.001355, 0.004553], [1.573874, 1.574772, 1.577969], [0.000457, 0.001355, 3.162658], [1.583756, 1.584654, 4.75618], [0.000457, 0.001355, 6.342153], [1.583756, 1.584654, 7.928125], [0.000457, 0.001355, 9.521648], [1.573874, 1.574772, 11.106336], [0.000457, 3.15946, 0.004553], [1.583756, 4.752983, 1.587851], [0.000457, 3.167193, 3.170391], [1.584151, 4.753388, 4.756585], [0.000457, 3.169416, 6.342153], [1.584151, 4.753388, 7.92772], [0.000457, 3.167193, 9.513915], [1.583756, 4.752983, 11.096454], [0.000457, 6.338955, 0.004553], [1.583756, 7.924928, 1.587851], [0.000457, 6.338955, 3.172613], [1.584151, 7.924523, 4.756585], [0.000457, 6.338955, 6.342153], [1.584151, 7.924523, 7.92772], [0.000457, 6.338955, 9.511693], [1.583756, 7.924928, 11.096454], [0.000457, 9.518451, 0.004553], [1.573874, 11.103139, 1.577969], [0.000457, 9.510718, 3.170391], [1.583756, 11.093257, 4.75618], [0.000457, 9.508495, 6.342153], [1.583756, 11.093257, 7.928125], [0.000457, 9.510718, 9.513915], [1.573874, 11.103139, 11.106336], [3.158562, 0.001355, 0.004553], [4.752085, 1.584654, 1.587851], [3.166295, 0.001355, 3.170391], [4.75249, 1.585049, 4.756585], [3.168517, 0.001355, 6.342153], [4.75249, 1.585049, 7.92772], [3.166295, 0.001355, 9.513915], [4.752085, 1.584654, 11.096454], [3.166295, 3.167193, 0.004553], [4.75249, 4.753388, 1.588246], [3.165042, 3.16594, 3.169137], [4.752739, 4.753637, 4.756834], [3.168242, 3.169141, 6.342153], [4.752739, 4.753637, 7.927471], [3.165042, 3.16594, 9.515168], [4.75249, 4.753388, 11.096059], [3.168517, 6.338955, 0.004553], [4.75249, 7.924523, 1.588246], [3.168242, 6.338955, 3.172338], [4.752739, 7.924274, 4.756834], [3.168823, 6.338955, 6.342153], [4.752739, 7.924274, 7.927471], [3.168242, 6.338955, 9.511968], [4.75249, 7.924523, 11.096059], [3.166295, 9.510718, 0.004553], [4.752085, 11.093257, 1.587851], [3.165042, 9.511971, 3.169137], [4.75249, 11.092862, 4.756585], [3.168242, 9.50877, 6.342153], [4.75249, 11.092862, 7.92772], [3.165042, 9.511971, 9.515168], [4.752085, 11.093257, 11.096454], [6.338057, 0.001355, 0.004553], [7.92403, 1.584654, 1.587851], [6.338057, 0.001355, 3.172613], [7.923625, 1.585049, 4.756585], [6.338057, 0.001355, 6.342153], [7.923625, 1.585049, 7.92772], [6.338057, 0.001355, 9.511693], [7.92403, 1.584654, 11.096454], [6.338057, 3.169416, 0.004553], [7.923625, 4.753388, 1.588246], [6.338057, 3.169141, 3.172338], [7.923376, 4.753637, 4.756834], [6.338057, 3.169721, 6.342153], [7.923376, 4.753637, 7.927471], [6.338057, 3.169141, 9.511968], [7.923625, 4.753388, 11.096059], [6.338057, 6.338955, 0.004553], [7.923625, 7.924523, 1.588246], [6.338057, 6.338955, 3.172919], [7.923376, 7.924274, 4.756834], [6.338057, 6.338955, 6.342153], [7.923376, 7.924274, 7.927471], [6.338057, 6.338955, 9.511387], [7.923625, 7.924523, 11.096059], [6.338057, 9.508495, 0.004553], [7.92403, 11.093257, 1.587851], [6.338057, 9.50877, 3.172338], [7.923625, 11.092862, 4.756585], [6.338057, 9.50819, 6.342153], [7.923625, 11.092862, 7.92772], [6.338057, 9.50877, 9.511968], [7.92403, 11.093257, 11.096454], [9.517553, 0.001355, 0.004553], [11.102241, 1.574772, 1.577969], [9.509819, 0.001355, 3.170391], [11.092359, 1.584654, 4.75618], [9.507597, 0.001355, 6.342153], [11.092359, 1.584654, 7.928125], [9.509819, 0.001355, 9.513915], [11.102241, 1.574772, 11.106336], [9.509819, 3.167193, 0.004553], [11.092359, 4.752983, 1.587851], [9.511073, 3.16594, 3.169137], [11.091964, 4.753388, 4.756585], [9.507872, 3.169141, 6.342153], [11.091964, 4.753388, 7.92772], [9.511073, 3.16594, 9.515168], [11.092359, 4.752983, 11.096454], [9.507597, 6.338955, 0.004553], [11.092359, 7.924928, 1.587851], [9.507872, 6.338955, 3.172338], [11.091964, 7.924523, 4.756585], [9.507291, 6.338955, 6.342153], [11.091964, 7.924523, 7.92772], [9.507872, 6.338955, 9.511968], [11.092359, 7.924928, 11.096454], [9.509819, 9.510718, 0.004553], [11.102241, 11.103139, 1.577969], [9.511073, 9.511971, 3.169137], [11.092359, 11.093257, 4.75618], [9.507872, 9.50877, 6.342153], [11.092359, 11.093257, 7.928125], [9.511073, 9.511971, 9.515168], [11.102241, 11.103139, 11.106336]]}, "relaxed_by_dft_angstrom": {"symbols": ["V", "W", "W", "W", "W", "W", "W", "W", "W", "W", "W", "W", "W", "W", "W", "W", "W", "W", "W", "W", "W", "W", "W", "W", "W", "W", "W", "W", "W", "W", "W", "W", "W", "W", "W", "W", "W", "W", "W", "W", "W", "W", "W", "W", "W", "W", "W", "W", "W", "W", "W", "W", "W", "W", "W", "W", "W", "W", "W", "W", "W", "W", "W", "W", "W", "W", "W", "W", "W", "W", "W", "W", "W", "W", "W", "W", "W", "W", "W", "W", "W", "W", "W", "W", "W", "W", "W", "W", "W", "W", "W", "W", "W", "W", "W", "W", "W", "W", "W", "W", "W", "W", "W", "W", "W", "W", "W", "W", "W", "W", "W", "W", "W", "W", "W", "W", "W", "W", "W", "W", "W", "W", "W", "W", "W", "W", "W", "W"], "cell": [[12.6752, 0.0, 0.0], [0.0, 12.6752, 0.0], [0.0, 0.0, 12.6752]], "positions": [[0.000457, 0.001355, 0.004553], [1.573874, 1.574772, 1.577969], [0.000457, 0.001355, 3.162657], [1.583756, 1.584654, 4.75618], [0.000457, 0.001355, 6.342153], [1.583756, 1.584654, 7.928125], [0.000457, 0.001355, 9.521648], [1.573874, 1.574772, 11.106336], [0.000457, 3.15946, 0.004553], [1.583756, 4.752983, 1.587851], [0.000457, 3.167193, 3.170391], [1.584151, 4.753388, 4.756585], [0.000457, 3.169416, 6.342153], [1.584151, 4.753388, 7.92772], [0.000457, 3.167193, 9.513915], [1.583756, 4.752983, 11.096454], [0.000457, 6.338955, 0.004553], [1.583756, 7.924928, 1.587851], [0.000457, 6.338955, 3.172613], [1.584151, 7.924523, 4.756585], [0.000457, 6.338955, 6.342153], [1.584151, 7.924523, 7.92772], [0.000457, 6.338955, 9.511693], [1.583756, 7.924928, 11.096454], [0.000457, 9.518451, 0.004553], [1.573874, 11.103139, 1.577969], [0.000457, 9.510718, 3.170391], [1.583756, 11.093257, 4.75618], [0.000457, 9.508495, 6.342153], [1.583756, 11.093257, 7.928125], [0.000457, 9.510718, 9.513915], [1.573874, 11.103139, 11.106336], [3.158562, 0.001355, 0.004553], [4.752085, 1.584654, 1.587851], [3.166295, 0.001355, 3.170391], [4.75249, 1.585049, 4.756585], [3.168517, 0.001355, 6.342153], [4.75249, 1.585049, 7.92772], [3.166295, 0.001355, 9.513915], [4.752085, 1.584654, 11.096454], [3.166295, 3.167193, 0.004553], [4.75249, 4.753388, 1.588246], [3.165042, 3.16594, 3.169137], [4.752739, 4.753637, 4.756834], [3.168242, 3.169141, 6.342153], [4.752739, 4.753637, 7.927471], [3.165042, 3.16594, 9.515168], [4.75249, 4.753388, 11.096059], [3.168517, 6.338955, 0.004553], [4.75249, 7.924523, 1.588246], [3.168242, 6.338955, 3.172338], [4.752739, 7.924274, 4.756834], [3.168823, 6.338955, 6.342153], [4.752739, 7.924274, 7.927471], [3.168242, 6.338955, 9.511968], [4.75249, 7.924523, 11.096059], [3.166295, 9.510718, 0.004553], [4.752085, 11.093257, 1.587851], [3.165042, 9.511971, 3.169137], [4.75249, 11.092862, 4.756585], [3.168242, 9.50877, 6.342153], [4.75249, 11.092862, 7.92772], [3.165042, 9.511971, 9.515168], [4.752085, 11.093257, 11.096454], [6.338057, 0.001355, 0.004553], [7.92403, 1.584654, 1.587851], [6.338057, 0.001355, 3.172613], [7.923625, 1.585049, 4.756585], [6.338057, 0.001355, 6.342153], [7.923625, 1.585049, 7.92772], [6.338057, 0.001355, 9.511693], [7.92403, 1.584654, 11.096454], [6.338057, 3.169416, 0.004553], [7.923625, 4.753388, 1.588246], [6.338057, 3.169141, 3.172338], [7.923376, 4.753637, 4.756834], [6.338057, 3.169721, 6.342153], [7.923376, 4.753637, 7.927471], [6.338057, 3.169141, 9.511968], [7.923625, 4.753388, 11.096059], [6.338057, 6.338955, 0.004553], [7.923625, 7.924523, 1.588246], [6.338057, 6.338955, 3.172919], [7.923376, 7.924274, 4.756834], [6.338057, 6.338955, 6.342153], [7.923376, 7.924274, 7.927471], [6.338057, 6.338955, 9.511387], [7.923625, 7.924523, 11.096059], [6.338057, 9.508495, 0.004553], [7.92403, 11.093257, 1.587851], [6.338057, 9.50877, 3.172338], [7.923625, 11.092862, 4.756585], [6.338057, 9.50819, 6.342153], [7.923625, 11.092862, 7.92772], [6.338057, 9.50877, 9.511968], [7.92403, 11.093257, 11.096454], [9.517553, 0.001355, 0.004553], [11.102241, 1.574772, 1.577969], [9.509819, 0.001355, 3.170391], [11.092359, 1.584654, 4.75618], [9.507597, 0.001355, 6.342153], [11.092359, 1.584654, 7.928125], [9.509819, 0.001355, 9.513915], [11.102241, 1.574772, 11.106336], [9.509819, 3.167193, 0.004553], [11.092359, 4.752983, 1.587851], [9.511073, 3.16594, 3.169137], [11.091964, 4.753388, 4.756585], [9.507872, 3.169141, 6.342153], [11.091964, 4.753388, 7.92772], [9.511073, 3.16594, 9.515168], [11.092359, 4.752983, 11.096454], [9.507597, 6.338955, 0.004553], [11.092359, 7.924928, 1.587851], [9.507872, 6.338955, 3.172338], [11.091964, 7.924523, 4.756585], [9.507291, 6.338955, 6.342153], [11.091964, 7.924523, 7.92772], [9.507872, 6.338955, 9.511968], [11.092359, 7.924928, 11.096454], [9.509819, 9.510718, 0.004553], [11.102241, 11.103139, 1.577969], [9.511073, 9.511971, 3.169137], [11.092359, 11.093257, 4.75618], [9.507872, 9.50877, 6.342153], [11.092359, 11.093257, 7.928125], [9.511073, 9.511971, 9.515168], [11.102241, 11.103139, 11.106336]]}}, {"cell": "clean Σ3(111) tilt boundary", "k_mesh": [5, 5, 2], "energy_eV": -998118.0298213629, "stress_GPa": [[3.2011, 0.0045, -0.0], [0.0045, 3.2063, 0.0], [-0.0, 0.0, 0.6049]], "total_site_moment_bohr_magnetons": 0.0, "start_made_by": "relaxation in the learned potential PET-OMat", "start_angstrom": {"symbols": ["W", "W", "W", "W", "W", "W", "W", "W", "W", "W", "W", "W", "W", "W", "W", "W", "W", "W", "W", "W", "W", "W", "W", "W", "W", "W", "W", "W", "W", "W", "W", "W", "W", "W", "W", "W", "W", "W", "W", "W", "W", "W", "W", "W", "W", "W", "W", "W", "W", "W", "W", "W", "W", "W", "W", "W", "W", "W", "W", "W", "W", "W", "W", "W", "W", "W", "W", "W", "W", "W", "W", "W", "W", "W", "W", "W", "W", "W", "W", "W", "W", "W", "W", "W", "W", "W", "W", "W", "W", "W", "W", "W", "W", "W", "W", "W"], "cell": [[8.96272, -0.0, -0.0], [4.48136, 7.761943, -0.0], [-2.24068, 1.293657, 22.683283]], "positions": [[3.373783, 1.951391, 17.48035], [5.614534, 3.245007, 18.725477], [7.855053, 4.538757, 19.48855], [3.374066, 1.951228, 20.377689], [5.614447, 3.245057, 21.345914], [7.854928, 4.538829, 22.229298], [1.132801, 0.657908, 0.478503], [3.373283, 1.95168, 1.361887], [5.613664, 3.245509, 2.330112], [1.132676, 0.65798, 3.219251], [3.373195, 1.95173, 3.982324], [5.613946, 3.245346, 5.227451], [5.614208, 3.245195, 16.236951], [3.373164, 4.539063, 15.473301], [3.37325, 1.951699, 14.583852], [5.613972, 3.245331, 13.614098], [3.37338, 4.538938, 12.741907], [3.373524, 1.95154, 11.819066], [5.614205, 3.245197, 10.888735], [1.132989, 0.657799, 9.965894], [3.373757, 1.951406, 9.093703], [5.614479, 3.245039, 8.123949], [1.133206, 0.657674, 7.2345], [3.373521, 1.951542, 6.47085], [5.614463, 5.832362, 17.48035], [7.855214, 7.125979, 18.725477], [10.095733, 8.419729, 19.48855], [5.614745, 5.832199, 20.377689], [7.855127, 7.126029, 21.345914], [10.095608, 8.419801, 22.229298], [3.373481, 4.538879, 0.478503], [5.613963, 5.832651, 1.361887], [7.854344, 7.126481, 2.330112], [3.373356, 4.538952, 3.219251], [5.613875, 5.832702, 3.982324], [7.854626, 7.126318, 5.227451], [7.854888, 7.126167, 16.236951], [5.613844, 8.420034, 15.473301], [5.61393, 5.83267, 14.583852], [7.854652, 7.126303, 13.614098], [5.61406, 8.419909, 12.741907], [5.614204, 5.832512, 11.819066], [7.854885, 7.126169, 10.888735], [3.373669, 4.538771, 9.965894], [5.614437, 5.832377, 9.093703], [7.855159, 7.12601, 8.123949], [3.373886, 4.538646, 7.2345], [5.614201, 5.832514, 6.47085], [-1.107577, 1.951391, 17.48035], [1.133174, 3.245007, 18.725477], [3.373693, 4.538757, 19.48855], [-1.107294, 1.951228, 20.377689], [1.133087, 3.245057, 21.345914], [3.373568, 4.538829, 22.229298], [5.614161, 0.657908, 0.478503], [7.854642, 1.95168, 1.361887], [10.095024, 3.245509, 2.330112], [5.614036, 0.65798, 3.219251], [7.854555, 1.95173, 3.982324], [10.095306, 3.245346, 5.227451], [1.132848, 3.245195, 16.236951], [7.854524, 4.539063, 15.473301], [7.85461, 1.951699, 14.583852], [1.132612, 3.245331, 13.614098], [7.85474, 4.538938, 12.741907], [7.854884, 1.95154, 11.819066], [1.132845, 3.245197, 10.888735], [5.614349, 0.657799, 9.965894], [7.855117, 1.951406, 9.093703], [1.133119, 3.245039, 8.123949], [5.614566, 0.657674, 7.2345], [7.854881, 1.951542, 6.47085], [1.133103, 5.832362, 17.48035], [3.373854, 7.125979, 18.725477], [5.614373, 8.419729, 19.48855], [1.133386, 5.832199, 20.377689], [3.373767, 7.126029, 21.345914], [5.614248, 8.419801, 22.229298], [7.854841, 4.538879, 0.478503], [10.095322, 5.832651, 1.361887], [12.335704, 7.126481, 2.330112], [7.854716, 4.538952, 3.219251], [10.095235, 5.832702, 3.982324], [12.335986, 7.126318, 5.227451], [3.373528, 7.126167, 16.236951], [10.095204, 8.420034, 15.473301], [10.09529, 5.83267, 14.583852], [3.373292, 7.126303, 13.614098], [10.09542, 8.419909, 12.741907], [10.095564, 5.832512, 11.819066], [3.373525, 7.126169, 10.888735], [7.855029, 4.538771, 9.965894], [10.095797, 5.832377, 9.093703], [3.373799, 7.12601, 8.123949], [7.855245, 4.538646, 7.2345], [10.095561, 5.832514, 6.47085]]}, "relaxed_by_dft_angstrom": {"symbols": ["W", "W", "W", "W", "W", "W", "W", "W", "W", "W", "W", "W", "W", "W", "W", "W", "W", "W", "W", "W", "W", "W", "W", "W", "W", "W", "W", "W", "W", "W", "W", "W", "W", "W", "W", "W", "W", "W", "W", "W", "W", "W", "W", "W", "W", "W", "W", "W", "W", "W", "W", "W", "W", "W", "W", "W", "W", "W", "W", "W", "W", "W", "W", "W", "W", "W", "W", "W", "W", "W", "W", "W", "W", "W", "W", "W", "W", "W", "W", "W", "W", "W", "W", "W", "W", "W", "W", "W", "W", "W", "W", "W", "W", "W", "W", "W"], "cell": [[8.96272, 0.0, 0.0], [4.48136, 7.761943, 0.0], [-2.24068, 1.293657, 22.683283]], "positions": [[3.37345, 1.951583, 17.48807], [5.614173, 3.245215, 18.728719], [7.8549, 4.538845, 19.471028], [3.373553, 1.951524, 20.388191], [5.614162, 3.245222, 21.335154], [7.854886, 4.538853, 22.244527], [1.132843, 0.657884, 0.463274], [3.373567, 1.951516, 1.372647], [5.614177, 3.245213, 2.31961], [1.132829, 0.657892, 3.236773], [3.373556, 1.951522, 3.979082], [5.61428, 3.245154, 5.219731], [5.614155, 3.245226, 16.237531], [3.373458, 4.538893, 15.479676], [3.373469, 1.951572, 14.577424], [5.614112, 3.245251, 13.626086], [3.373487, 4.538876, 12.730171], [3.373558, 1.951521, 11.828872], [5.614171, 3.245217, 10.878929], [1.132883, 0.657861, 9.97763], [3.373617, 1.951486, 9.081715], [5.614261, 3.245165, 8.130377], [1.132911, 0.657844, 7.228125], [3.373575, 1.951511, 6.47027], [5.61413, 5.832555, 17.48807], [7.854853, 7.126187, 18.728719], [10.09558, 8.419817, 19.471028], [5.614233, 5.832495, 20.388191], [7.854842, 7.126193, 21.335154], [10.095566, 8.419825, 22.244527], [3.373523, 4.538855, 0.463274], [5.614247, 5.832487, 1.372647], [7.854857, 7.126185, 2.31961], [3.373509, 4.538863, 3.236773], [5.614236, 5.832494, 3.979082], [7.85496, 7.126125, 5.219731], [7.854835, 7.126198, 16.237531], [5.614138, 8.419864, 15.479676], [5.614149, 5.832544, 14.577424], [7.854792, 7.126222, 13.626086], [5.614167, 8.419848, 12.730171], [5.614238, 5.832492, 11.828872], [7.854851, 7.126188, 10.878929], [3.373563, 4.538832, 9.97763], [5.614297, 5.832458, 9.081715], [7.854941, 7.126136, 8.130377], [3.373591, 4.538816, 7.228125], [5.614255, 5.832483, 6.47027], [-1.10791, 1.951583, 17.48807], [1.132813, 3.245215, 18.728719], [3.37354, 4.538845, 19.471028], [-1.107807, 1.951524, 20.388191], [1.132802, 3.245222, 21.335154], [3.373526, 4.538853, 22.244527], [5.614203, 0.657884, 0.463274], [7.854927, 1.951516, 1.372647], [10.095537, 3.245213, 2.31961], [5.614189, 0.657892, 3.236773], [7.854916, 1.951522, 3.979082], [10.09564, 3.245154, 5.219731], [1.132795, 3.245226, 16.237531], [7.854818, 4.538893, 15.479676], [7.854829, 1.951572, 14.577424], [1.132752, 3.245251, 13.626086], [7.854847, 4.538876, 12.730171], [7.854918, 1.951521, 11.828872], [1.132811, 3.245217, 10.878929], [5.614243, 0.657861, 9.97763], [7.854977, 1.951486, 9.081715], [1.132901, 3.245165, 8.130377], [5.614271, 0.657844, 7.228125], [7.854935, 1.951511, 6.47027], [1.13277, 5.832555, 17.48807], [3.373493, 7.126187, 18.728719], [5.61422, 8.419817, 19.471028], [1.132873, 5.832495, 20.388191], [3.373482, 7.126193, 21.335154], [5.614206, 8.419825, 22.244527], [7.854883, 4.538855, 0.463274], [10.095607, 5.832487, 1.372647], [12.336217, 7.126185, 2.31961], [7.854869, 4.538863, 3.236773], [10.095596, 5.832494, 3.979082], [12.33632, 7.126125, 5.219731], [3.373475, 7.126198, 16.237531], [10.095498, 8.419864, 15.479676], [10.095509, 5.832544, 14.577424], [3.373432, 7.126222, 13.626086], [10.095527, 8.419848, 12.730171], [10.095598, 5.832492, 11.828872], [3.373491, 7.126188, 10.878929], [7.854923, 4.538832, 9.97763], [10.095657, 5.832458, 9.081715], [3.373581, 7.126136, 8.130377], [7.854951, 4.538816, 7.228125], [10.095615, 5.832483, 6.47027]]}}, {"cell": "Σ3(111) tilt boundary with one V", "site": "in place of one W, 0.1 Å from site 1, with like sites only 2.49 Å apart, 11 neighbours at 2.43–3.03 Å and the next at 4.17", "energy_from_the_grain_eV": 0.01, "dft_version": "0.2.0", "k_mesh": [5, 5, 2], "energy_eV": -990638.280661172, "stress_GPa": [[3.7401, 0.0047, -0.0007], [0.0047, 3.7455, 0.0004], [-0.0007, 0.0004, 1.6111]], "total_site_moment_bohr_magnetons": 0.0, "start_made_by": "relaxation in the learned potential PET-OMat", "start_angstrom": {"symbols": ["W", "V", "W", "W", "W", "W", "W", "W", "W", "W", "W", "W", "W", "W", "W", "W", "W", "W", "W", "W", "W", "W", "W", "W", "W", "W", "W", "W", "W", "W", "W", "W", "W", "W", "W", "W", "W", "W", "W", "W", "W", "W", "W", "W", "W", "W", "W", "W", "W", "W", "W", "W", "W", "W", "W", "W", "W", "W", "W", "W", "W", "W", "W", "W", "W", "W", "W", "W", "W", "W", "W", "W", "W", "W", "W", "W", "W", "W", "W", "W", "W", "W", "W", "W", "W", "W", "W", "W", "W", "W", "W", "W", "W", "W", "W", "W"], "cell": [[8.96272, 0.0, 0.0], [4.48136, 7.761943, 0.0], [-2.24068, 1.293657, 22.683283]], "positions": [[3.381085, 1.958916, 17.501071], [5.614952, 3.249206, 18.767191], [7.832902, 4.529285, 19.452171], [3.383131, 1.959784, 20.375103], [5.615178, 3.249077, 21.301807], [7.855784, 4.542274, 22.231705], [1.133155, 0.662145, 0.454448], [3.374737, 1.955719, 1.367749], [5.615766, 3.248737, 2.312486], [1.133514, 0.661938, 3.231257], [3.375048, 1.955344, 3.978988], [5.615978, 3.248615, 5.220586], [5.614829, 3.249278, 16.339107], [3.379458, 4.539871, 15.504375], [3.379545, 1.958924, 14.598625], [5.614748, 3.249326, 13.672107], [3.376929, 4.541331, 12.747422], [3.376501, 1.956718, 11.844268], [5.615126, 3.249107, 10.898163], [1.133672, 0.661847, 9.988561], [3.374872, 1.955882, 9.090837], [5.614997, 3.249182, 8.141023], [1.13288, 0.662303, 7.235434], [3.373921, 1.955919, 6.474301], [5.615443, 5.828938, 17.501071], [7.857758, 7.128951, 18.729576], [10.096706, 8.450309, 19.452171], [5.615716, 5.826733, 20.375103], [7.85696, 7.129411, 21.328472], [10.096899, 8.423999, 22.231705], [3.374908, 4.542497, 0.452766], [5.615038, 5.836034, 1.367749], [7.856325, 7.129779, 2.315796], [3.374796, 4.542562, 3.231195], [5.615518, 5.835953, 3.978988], [7.85646, 7.129701, 5.220937], [7.853937, 7.131157, 16.244969], [5.614332, 8.424194, 15.490702], [5.614666, 5.830268, 14.598625], [7.856195, 7.129853, 13.638616], [5.61495, 8.423837, 12.745025], [5.615056, 5.834007, 11.844268], [7.85556, 7.13022, 10.890943], [3.374968, 4.542463, 9.990247], [5.614963, 5.835835, 9.090837], [7.855547, 7.130228, 8.139754], [3.373881, 4.54309, 7.235837], [5.614457, 5.836641, 6.474301], [-1.112674, 1.958775, 17.501219], [1.134597, 3.250516, 18.729592], [3.397744, 4.529312, 19.452394], [-1.114706, 1.959949, 20.374656], [1.133892, 3.250042, 21.328657], [3.375333, 4.542251, 22.231905], [5.616571, 0.662117, 0.454536], [7.856125, 1.955266, 1.359027], [10.096885, 3.248749, 2.312425], [5.615937, 0.661986, 3.231274], [7.856561, 1.955013, 3.975406], [10.096972, 3.248613, 5.220379], [1.132733, 3.248716, 16.244987], [7.849652, 4.540178, 15.503993], [7.850011, 1.958795, 14.59843], [1.133429, 3.250223, 13.638656], [7.853046, 4.541333, 12.747249], [7.853773, 1.956624, 11.844109], [1.133657, 3.24893, 10.890847], [5.615091, 0.662552, 9.990107], [7.854962, 1.955936, 9.090235], [1.133336, 3.249243, 8.139502], [5.614722, 0.662433, 7.235567], [7.854921, 1.955961, 6.471976], [1.134045, 5.836261, 17.490162], [3.37364, 7.128654, 18.729592], [5.615291, 8.423639, 19.468356], [1.134248, 5.836143, 20.371188], [3.373699, 7.129501, 21.328657], [5.615514, 8.423511, 22.23664], [7.856247, 4.541351, 0.454536], [10.097161, 5.836032, 1.367624], [12.337675, 7.129912, 2.312425], [7.856044, 4.541965, 3.231274], [10.097459, 5.83586, 3.978858], [12.337836, 7.129904, 5.220379], [3.374268, 7.131169, 16.244987], [10.095648, 8.430358, 15.503993], [10.096161, 5.836609, 14.590531], [3.373311, 7.129812, 13.638656], [10.096345, 8.426842, 12.747249], [10.096561, 5.836378, 11.84193], [3.374545, 7.130261, 10.890847], [7.855131, 4.542414, 9.990107], [10.096262, 5.836551, 9.090425], [3.374113, 7.130383, 8.139502], [7.855049, 4.542793, 7.235567], [10.095729, 5.836859, 6.474165]]}, "relaxed_by_dft_angstrom": {"symbols": ["W", "V", "W", "W", "W", "W", "W", "W", "W", "W", "W", "W", "W", "W", "W", "W", "W", "W", "W", "W", "W", "W", "W", "W", "W", "W", "W", "W", "W", "W", "W", "W", "W", "W", "W", "W", "W", "W", "W", "W", "W", "W", "W", "W", "W", "W", "W", "W", "W", "W", "W", "W", "W", "W", "W", "W", "W", "W", "W", "W", "W", "W", "W", "W", "W", "W", "W", "W", "W", "W", "W", "W", "W", "W", "W", "W", "W", "W", "W", "W", "W", "W", "W", "W", "W", "W", "W", "W", "W", "W", "W", "W", "W", "W", "W", "W"], "cell": [[8.96272, 0.0, 0.0], [4.48136, 7.761943, 0.0], [-2.24068, 1.293657, 22.683283]], "positions": [[3.379544, 1.958501, 17.494966], [5.615523, 3.248877, 18.788055], [7.833485, 4.529357, 19.448318], [3.382125, 1.959292, 20.37061], [5.615514, 3.248882, 21.309037], [7.857192, 4.543041, 22.233414], [1.134503, 0.661367, 0.45389], [3.374904, 1.954957, 1.366128], [5.615655, 3.248802, 2.311286], [1.133485, 0.661955, 3.228741], [3.374737, 1.956162, 3.978154], [5.614967, 3.249199, 5.222563], [5.614887, 3.249244, 16.36076], [3.379066, 4.540096, 15.507729], [3.379391, 1.958727, 14.598113], [5.61476, 3.249318, 13.678356], [3.376814, 4.541397, 12.747636], [3.377102, 1.95734, 11.845741], [5.614837, 3.249274, 10.899196], [1.133423, 0.66199, 9.990897], [3.375105, 1.956069, 9.091544], [5.614999, 3.24918, 8.142736], [1.133491, 0.661951, 7.236047], [3.374524, 1.955586, 6.473919], [5.615033, 5.830481, 17.494966], [7.85794, 7.128846, 18.725761], [10.096936, 8.44977, 19.448318], [5.615638, 5.827849, 20.37061], [7.856225, 7.129836, 21.32554], [10.096939, 8.422397, 22.233414], [3.374952, 4.542472, 0.449624], [5.615782, 5.836271, 1.366128], [7.856207, 7.129847, 2.313508], [3.374819, 4.542549, 3.228743], [5.614654, 5.835813, 3.978154], [7.855714, 7.130132, 5.221048], [7.854048, 7.131093, 16.243745], [5.614795, 8.423926, 15.490111], [5.61476, 5.8305, 14.598113], [7.856121, 7.129896, 13.640363], [5.614786, 8.423932, 12.745636], [5.614816, 5.833176, 11.845741], [7.85529, 7.130376, 10.891416], [3.374505, 4.54273, 9.991939], [5.614919, 5.835541, 9.091544], [7.85552, 7.130243, 8.141016], [3.374278, 4.542861, 7.23563], [5.615047, 5.836286, 6.473919], [-1.112252, 1.958532, 17.494793], [1.134227, 3.250801, 18.725774], [3.397688, 4.529345, 19.44832], [-1.113576, 1.959296, 20.370484], [1.134157, 3.248898, 21.325491], [3.373923, 4.543066, 22.23349], [5.615293, 0.661441, 0.453955], [7.856247, 1.955195, 1.360111], [10.096733, 3.24882, 2.311009], [5.61611, 0.66201, 3.228965], [7.856338, 1.955142, 3.974512], [10.096576, 3.249125, 5.221834], [1.133381, 3.247618, 16.243781], [7.850565, 4.54013, 15.507579], [7.850127, 1.958728, 14.598017], [1.133364, 3.250141, 13.640328], [7.852746, 4.54137, 12.747469], [7.852523, 1.957345, 11.845477], [1.133317, 3.249081, 10.8914], [5.614886, 0.662379, 9.991841], [7.854753, 1.956057, 9.09078], [1.13341, 3.249153, 8.140919], [5.615015, 0.661927, 7.235319], [7.855215, 1.955791, 6.471008], [1.133663, 5.836481, 17.499417], [3.373209, 7.128831, 18.725774], [5.615609, 8.423457, 19.460564], [1.134309, 5.836108, 20.36773], [3.374822, 7.129844, 21.325491], [5.615533, 8.4235, 22.234936], [7.856194, 4.542795, 0.453955], [10.096722, 5.836285, 1.365754], [12.337538, 7.130008, 2.311009], [7.85611, 4.541804, 3.228965], [10.097744, 5.835695, 3.977473], [12.337195, 7.129991, 5.221834], [3.375542, 7.131156, 16.243781], [10.096146, 8.429592, 15.507579], [10.096102, 5.836643, 14.589772], [3.373349, 7.129909, 13.640328], [10.096164, 8.427082, 12.747469], [10.096155, 5.836612, 11.842742], [3.374244, 7.13048, 10.8914], [7.855178, 4.542678, 9.991841], [10.096303, 5.836527, 9.09075], [3.374228, 7.130364, 8.140919], [7.855634, 4.542793, 7.235319], [10.096087, 5.836652, 6.47294]]}}, {"cell": "Σ3(111) tilt boundary with one V", "site": "in place of one W, 0.0 Å from site 5, with like sites only 2.75 Å apart, 14 neighbours at 2.72–3.17 Å and the next at 4.36", "energy_from_the_grain_eV": 0.128, "dft_version": "0.2.0", "k_mesh": [5, 5, 2], "energy_eV": -990638.1733944009, "stress_GPa": [[3.7176, 0.0041, -0.0001], [0.0041, 3.7224, 0.0], [-0.0001, 0.0, 0.9457]], "total_site_moment_bohr_magnetons": 0.0, "start_made_by": "relaxation in the learned potential PET-OMat", "start_angstrom": {"symbols": ["W", "W", "W", "W", "W", "W", "W", "W", "W", "W", "W", "W", "W", "W", "W", "W", "W", "W", "W", "W", "W", "W", "W", "W", "W", "W", "W", "W", "W", "W", "W", "W", "W", "W", "W", "W", "W", "W", "W", "W", "W", "W", "W", "W", "W", "W", "W", "W", "W", "W", "W", "W", "W", "W", "W", "W", "W", "W", "W", "W", "W", "W", "W", "W", "W", "W", "W", "W", "W", "W", "W", "W", "W", "W", "W", "W", "W", "W", "W", "W", "W", "W", "W", "W", "W", "W", "W", "W", "W", "W", "W", "V", "W", "W", "W", "W"], "cell": [[8.96272, 0.0, 0.0], [4.48136, 7.761943, 0.0], [-2.24068, 1.293657, 22.683283]], "positions": [[3.374901, 1.955186, 17.488916], [5.615546, 3.248633, 18.730754], [7.856181, 4.542547, 19.474204], [3.375189, 1.955022, 20.393253], [5.615519, 3.248851, 21.339433], [7.856434, 4.5424, 22.249712], [1.134362, 0.661453, 0.469236], [3.374974, 1.955145, 1.379815], [5.615996, 3.248836, 2.327529], [1.134114, 0.661455, 3.244928], [3.375209, 1.955009, 3.987917], [5.61689, 3.249434, 5.229526], [5.615226, 3.250272, 16.237558], [3.373627, 4.543058, 15.479873], [3.373946, 1.955738, 14.576484], [5.61524, 3.249719, 13.623892], [3.374178, 4.543115, 12.729945], [3.374267, 1.955554, 11.82613], [5.627079, 3.256348, 10.876325], [1.133436, 0.661873, 9.982902], [3.374069, 1.955666, 9.087302], [5.621008, 3.253014, 8.145589], [1.13245, 0.662031, 7.238714], [3.373538, 1.955974, 6.479873], [5.61608, 5.835871, 17.488953], [7.856426, 7.129951, 18.730754], [10.096854, 8.423523, 19.47454], [5.615894, 5.835978, 20.393118], [7.856224, 7.129865, 21.339433], [10.09708, 8.423392, 22.249798], [3.375038, 4.542417, 0.469236], [5.615558, 5.836172, 1.380129], [7.856475, 7.129461, 2.327529], [3.374913, 4.542631, 3.244928], [5.615608, 5.836144, 3.989617], [7.856405, 7.128387, 5.229526], [7.854847, 7.12941, 16.237558], [5.614462, 8.424298, 15.479873], [5.614749, 5.836639, 14.57682], [7.855333, 7.129673, 13.623892], [5.614688, 8.423792, 12.729945], [5.62034, 5.833411, 11.826679], [7.855511, 7.116106, 10.876325], [3.374211, 4.543009, 9.982902], [5.631033, 5.827237, 9.094467], [7.855365, 7.123031, 8.145589], [3.373581, 4.543783, 7.238714], [5.616532, 5.83561, 6.482336], [-1.106443, 1.955812, 17.488967], [1.13463, 3.248607, 18.730746], [3.374861, 4.542488, 19.474454], [-1.106162, 1.955099, 20.393175], [1.134156, 3.248882, 21.339391], [3.375075, 4.54239, 22.249771], [5.615783, 0.661413, 0.469198], [7.856268, 1.955149, 1.379936], [10.096988, 3.248816, 2.327529], [5.615582, 0.66153, 3.244882], [7.856598, 1.954595, 3.989367], [10.095856, 3.249471, 5.229574], [1.131875, 3.250199, 16.237508], [7.854963, 4.543251, 15.472301], [7.855327, 1.955774, 14.576787], [1.132694, 3.249727, 13.623879], [7.855465, 4.542961, 12.712468], [7.855769, 1.961852, 11.826509], [1.121409, 3.256241, 10.876257], [5.61496, 0.661888, 9.982868], [7.855417, 1.974453, 9.094275], [1.126885, 3.253081, 8.145657], [5.614775, 0.661994, 7.238633], [7.8549, 1.958542, 6.482137], [1.133687, 5.835832, 17.488967], [3.375088, 7.129708, 18.73191], [5.615572, 8.423514, 19.474454], [1.134447, 5.835945, 20.393175], [3.374781, 7.129884, 21.339919], [5.615764, 8.423377, 22.249771], [7.856451, 4.542391, 0.46906], [10.096978, 5.836172, 1.379936], [12.337805, 7.12971, 2.327822], [7.856223, 4.542522, 3.244467], [10.097622, 5.836163, 3.989367], [12.3378, 7.129712, 5.230311], [3.373439, 7.13066, 16.239395], [10.095382, 8.424373, 15.479844], [10.095965, 5.836674, 14.576787], [3.373891, 7.130399, 13.625787], [10.096339, 8.423821, 12.7299], [10.090923, 5.833252, 11.826509], [3.374178, 7.130233, 10.880973], [7.855561, 4.542905, 9.987482], [10.079833, 5.827256, 9.094275], [3.373985, 7.130344, 8.144379], [7.855007, 4.543225, 7.257865], [10.093355, 5.83566, 6.482137]]}, "relaxed_by_dft_angstrom": {"symbols": ["W", "W", "W", "W", "W", "W", "W", "W", "W", "W", "W", "W", "W", "W", "W", "W", "W", "W", "W", "W", "W", "W", "W", "W", "W", "W", "W", "W", "W", "W", "W", "W", "W", "W", "W", "W", "W", "W", "W", "W", "W", "W", "W", "W", "W", "W", "W", "W", "W", "W", "W", "W", "W", "W", "W", "W", "W", "W", "W", "W", "W", "W", "W", "W", "W", "W", "W", "W", "W", "W", "W", "W", "W", "W", "W", "W", "W", "W", "W", "W", "W", "W", "W", "W", "W", "W", "W", "W", "W", "W", "W", "V", "W", "W", "W", "W"], "cell": [[8.96272, 0.0, 0.0], [4.48136, 7.761943, 0.0], [-2.24068, 1.293657, 22.683283]], "positions": [[3.37438, 1.955488, 17.488561], [5.615521, 3.248775, 18.731424], [7.856358, 4.542445, 19.474656], [3.375137, 1.955051, 20.392112], [5.615657, 3.24882, 21.33974], [7.856431, 4.542403, 22.249969], [1.134284, 0.661373, 0.468878], [3.37507, 1.95509, 1.379088], [5.616, 3.248955, 2.326662], [1.133904, 0.66132, 3.243714], [3.37502, 1.955119, 3.985468], [5.615621, 3.249439, 5.230897], [5.615483, 3.249783, 16.238618], [3.374014, 4.542652, 15.479771], [3.373946, 1.955738, 14.574631], [5.615653, 3.25001, 13.623835], [3.373988, 4.543469, 12.730784], [3.373997, 1.955709, 11.826875], [5.624699, 3.2552, 10.879105], [1.133397, 0.662073, 9.982942], [3.374115, 1.955641, 9.087485], [5.622604, 3.253867, 8.145787], [1.13376, 0.662145, 7.238892], [3.37406, 1.955672, 6.477355], [5.615542, 5.836181, 17.488614], [7.856291, 7.129902, 18.731424], [10.097075, 8.423395, 19.474861], [5.615891, 5.835979, 20.392222], [7.85632, 7.129762, 21.33974], [10.097077, 8.423394, 22.25007], [3.375068, 4.542525, 0.468878], [5.615686, 5.836098, 1.379407], [7.856375, 7.129397, 2.326662], [3.374924, 4.542881, 3.243714], [5.615675, 5.836104, 3.988554], [7.855766, 7.129484, 5.230897], [7.855399, 7.12943, 16.238618], [5.615007, 8.424165, 15.479771], [5.615206, 5.836375, 14.576204], [7.855288, 7.129171, 13.623835], [5.614286, 8.42378, 12.730784], [5.619387, 5.833961, 11.826284], [7.855316, 7.118741, 10.879105], [3.374019, 4.542943, 9.982942], [5.62952, 5.828111, 9.09442], [7.855423, 7.121222, 8.145787], [3.374138, 4.542593, 7.238892], [5.615835, 5.836012, 6.481699], [-1.107035, 1.95609, 17.488646], [1.134447, 3.248714, 18.731423], [3.37507, 4.542446, 19.474854], [-1.106297, 1.955171, 20.391928], [1.134336, 3.248778, 21.33948], [3.37499, 4.542404, 22.249985], [5.61584, 0.661381, 0.468896], [7.856392, 1.955034, 1.37943], [10.096743, 3.248959, 2.326654], [5.615992, 0.661292, 3.243812], [7.856388, 1.955123, 3.988527], [10.095944, 3.24942, 5.23094], [1.132511, 3.249831, 16.23865], [7.855376, 4.543012, 15.473497], [7.855326, 1.956388, 14.576171], [1.13222, 3.25, 13.623861], [7.85533, 4.543039, 12.712466], [7.855355, 1.961128, 11.82629], [1.123186, 3.255215, 10.87912], [5.614652, 0.662066, 9.982937], [7.855477, 1.97264, 9.094427], [1.125527, 3.253864, 8.14577], [5.614487, 0.662161, 7.238885], [7.855432, 1.956912, 6.481664], [1.133151, 5.836206, 17.488646], [3.375049, 7.12973, 18.731897], [5.615713, 8.423354, 19.474854], [1.134315, 5.836026, 20.391928], [3.375033, 7.129739, 21.339865], [5.61571, 8.423445, 22.249985], [7.856422, 4.542408, 0.469133], [10.097139, 5.836121, 1.37943], [12.337716, 7.129761, 2.327286], [7.856319, 4.542468, 3.244056], [10.09706, 5.83608, 3.988527], [12.337165, 7.130079, 5.232847], [3.373987, 7.130343, 16.239801], [10.095755, 8.424158, 15.479749], [10.095433, 5.836368, 14.576171], [3.373958, 7.13036, 13.627413], [10.096385, 8.423794, 12.730769], [10.091342, 5.833972, 11.82629], [3.373939, 7.130371, 10.883517], [7.855398, 4.542999, 9.990783], [10.081434, 5.828111, 9.094427], [3.37406, 7.130301, 8.145337], [7.855479, 4.542953, 7.249908], [10.095032, 5.836014, 6.481664]]}}, {"cell": "Σ3(111) tilt boundary with one V", "site": "in place of one W, 0.0 Å from site 2, 13 neighbours at 2.68–3.28 Å and the next at 4.00", "energy_from_the_grain_eV": 0.199, "dft_version": "0.2.0", "k_mesh": [5, 5, 2], "energy_eV": -990638.1024751081, "stress_GPa": [[3.6299, 0.0044, 0.0012], [0.0044, 3.635, -0.0007], [0.0012, -0.0007, 0.9087]], "total_site_moment_bohr_magnetons": 0.0, "start_made_by": "relaxation in the learned potential PET-OMat", "start_angstrom": {"symbols": ["W", "W", "W", "W", "W", "W", "W", "W", "W", "W", "W", "W", "W", "W", "W", "W", "W", "W", "W", "W", "W", "W", "W", "W", "W", "W", "W", "W", "W", "W", "W", "W", "W", "W", "W", "W", "W", "W", "W", "W", "W", "W", "W", "W", "W", "W", "W", "W", "W", "W", "W", "W", "W", "W", "W", "W", "W", "W", "W", "W", "W", "W", "W", "W", "W", "W", "W", "W", "W", "W", "V", "W", "W", "W", "W", "W", "W", "W", "W", "W", "W", "W", "W", "W", "W", "W", "W", "W", "W", "W", "W", "W", "W", "W", "W", "W"], "cell": [[8.96272, 0.0, 0.0], [4.48136, 7.761943, 0.0], [-2.24068, 1.293657, 22.683283]], "positions": [[3.374954, 1.955156, 17.491604], [5.615902, 3.248656, 18.733963], [7.856343, 4.542453, 19.477247], [3.375315, 1.954949, 20.396532], [5.61563, 3.248698, 21.342565], [7.856481, 4.542373, 22.252699], [1.13451, 0.661557, 0.471731], [3.375302, 1.954956, 1.383155], [5.615786, 3.247301, 2.330377], [1.134231, 0.660746, 3.245788], [3.373257, 1.956136, 3.993649], [5.615672, 3.250192, 5.233053], [5.614048, 3.249554, 16.240906], [3.373478, 4.543416, 15.481181], [3.374567, 1.955379, 14.578369], [5.614506, 3.249173, 13.626286], [3.373861, 4.542935, 12.730034], [3.372742, 1.956434, 11.829088], [5.614743, 3.250912, 10.877674], [1.133428, 0.662178, 9.975175], [3.381751, 1.951231, 9.080638], [5.614712, 3.234675, 8.126363], [1.133029, 0.666349, 7.229096], [3.393388, 1.944514, 6.481829], [5.615601, 5.836147, 17.491558], [7.856583, 7.129631, 18.733963], [10.096982, 8.423448, 19.477339], [5.616017, 5.835907, 20.395984], [7.856412, 7.129846, 21.342565], [10.097073, 8.423397, 22.2525], [3.375022, 4.542237, 0.471731], [5.615678, 5.836103, 1.380668], [7.8577, 7.13041, 2.330377], [3.375585, 4.542884, 3.245788], [5.615964, 5.835938, 3.987179], [7.85514, 7.129063, 5.233053], [7.85488, 7.130788, 16.240906], [5.614078, 8.424247, 15.481181], [5.614456, 5.836808, 14.578377], [7.85544, 7.130582, 13.626286], [5.614686, 8.424158, 12.730034], [5.614791, 5.836615, 11.827309], [7.854051, 7.129508, 10.877674], [3.373943, 4.542864, 9.975175], [5.614734, 5.836647, 9.078305], [7.868099, 7.137653, 8.126363], [3.37013, 4.541123, 7.229096], [5.614207, 5.836952, 6.475894], [-1.106468, 1.955187, 17.491526], [1.134675, 3.248581, 18.733909], [3.375021, 4.542397, 19.477187], [-1.106075, 1.954996, 20.395968], [1.134288, 3.248806, 21.342577], [3.375246, 4.542096, 22.252427], [5.61592, 0.661334, 0.472916], [7.856048, 1.954981, 1.383251], [10.097229, 3.248677, 2.330841], [5.615538, 0.661555, 3.254349], [7.85856, 1.956015, 3.993495], [10.096959, 3.248833, 5.234286], [1.132742, 3.249698, 16.240849], [7.854691, 4.543408, 15.481222], [7.854353, 1.955403, 14.578312], [1.133101, 3.249491, 13.627522], [7.855504, 4.542939, 12.729995], [7.856839, 1.956307, 11.828956], [1.133377, 3.249332, 10.876521], [5.614627, 0.66208, 9.97522], [7.847517, 1.951075, 9.080619], [1.133304, 3.249374, 8.127578], [5.614246, 0.662299, 7.254484], [7.835626, 1.944674, 6.481597], [1.134216, 5.836167, 17.491526], [3.375391, 7.129533, 18.733787], [5.615731, 8.42342, 19.477187], [1.134579, 5.835922, 20.395968], [3.374972, 7.129774, 21.342058], [5.616103, 8.423376, 22.252427], [7.85654, 4.54234, 0.471727], [10.097013, 5.836446, 1.383251], [12.336723, 7.130335, 2.330419], [7.855614, 4.542874, 3.245706], [10.097373, 5.833754, 3.993495], [12.33903, 7.129002, 5.232877], [3.37328, 7.130752, 16.240735], [10.095471, 8.424321, 15.481188], [10.0958, 5.837704, 14.578312], [3.373562, 7.130589, 13.626257], [10.096028, 8.424, 12.723334], [10.09626, 5.835098, 11.828956], [3.375562, 7.129434, 10.877543], [7.855586, 4.542891, 9.975169], [10.096129, 5.845786, 9.080619], [3.361236, 7.137705, 8.126234], [7.858602, 4.54115, 7.228942], [10.095728, 5.859286, 6.481597]]}, "relaxed_by_dft_angstrom": {"symbols": ["W", "W", "W", "W", "W", "W", "W", "W", "W", "W", "W", "W", "W", "W", "W", "W", "W", "W", "W", "W", "W", "W", "W", "W", "W", "W", "W", "W", "W", "W", "W", "W", "W", "W", "W", "W", "W", "W", "W", "W", "W", "W", "W", "W", "W", "W", "W", "W", "W", "W", "W", "W", "W", "W", "W", "W", "W", "W", "W", "W", "W", "W", "W", "W", "W", "W", "W", "W", "W", "W", "V", "W", "W", "W", "W", "W", "W", "W", "W", "W", "W", "W", "W", "W", "W", "W", "W", "W", "W", "W", "W", "W", "W", "W", "W", "W"], "cell": [[8.96272, 0.0, 0.0], [4.48136, 7.761943, 0.0], [-2.24068, 1.293657, 22.683283]], "positions": [[3.373989, 1.955714, 17.490487], [5.61548, 3.248748, 18.734345], [7.856486, 4.542371, 19.476254], [3.375272, 1.954973, 20.394984], [5.616024, 3.249004, 21.342482], [7.856524, 4.54235, 22.251596], [1.134546, 0.661051, 0.470987], [3.37594, 1.954587, 1.382855], [5.61583, 3.246575, 2.330315], [1.134382, 0.660346, 3.242597], [3.371491, 1.957156, 3.991908], [5.615173, 3.249273, 5.234812], [5.614666, 3.249616, 16.242332], [3.374257, 4.543169, 15.482425], [3.375191, 1.95502, 14.577426], [5.61455, 3.248329, 13.627781], [3.373807, 4.543007, 12.730514], [3.371532, 1.957132, 11.830856], [5.614529, 3.251756, 10.879075], [1.13322, 0.663069, 9.977187], [3.382679, 1.950696, 9.080972], [5.614597, 3.237333, 8.129748], [1.133346, 0.663625, 7.23103], [3.391349, 1.945691, 6.480177], [5.61499, 5.8365, 17.491968], [7.856294, 7.129952, 18.734345], [10.096922, 8.423483, 19.47731], [5.615842, 5.836008, 20.394357], [7.856344, 7.129352, 21.342482], [10.096824, 8.42354, 22.252129], [3.375478, 4.542459, 0.470987], [5.615843, 5.836007, 1.379353], [7.858351, 7.130735, 2.330315], [3.376007, 4.542954, 3.242597], [5.615805, 5.836029, 3.982795], [7.855686, 7.129955, 5.234812], [7.855134, 7.130222, 16.242332], [5.61468, 8.423696, 15.482425], [5.614571, 5.836741, 14.57778], [7.856192, 7.130966, 13.627781], [5.614596, 8.424167, 12.730514], [5.614609, 5.836719, 11.828331], [7.853214, 7.129271, 10.879075], [3.373067, 4.542599, 9.977187], [5.614677, 5.83668, 9.079487], [7.865738, 7.136423, 8.129748], [3.372649, 4.542212, 7.23103], [5.614703, 5.836665, 6.472127], [-1.106659, 1.95566, 17.490712], [1.134595, 3.248628, 18.733977], [3.375046, 4.542143, 19.47705], [-1.106286, 1.954953, 20.394375], [1.134138, 3.248892, 21.341878], [3.375096, 4.541952, 22.252107], [5.615787, 0.661411, 0.471843], [7.855758, 1.954588, 1.38279], [10.097183, 3.248704, 2.327795], [5.61581, 0.661398, 3.252254], [7.860211, 1.957122, 3.992003], [10.096518, 3.249088, 5.227732], [1.133219, 3.249423, 16.241372], [7.855036, 4.543208, 15.482441], [7.853959, 1.955022, 14.577473], [1.133208, 3.249429, 13.628969], [7.855355, 4.543024, 12.730473], [7.857667, 1.957136, 11.830871], [1.133175, 3.249448, 10.877422], [5.614626, 0.662081, 9.981348], [7.846681, 1.950673, 9.081026], [1.133247, 3.249406, 8.125748], [5.614613, 0.662089, 7.247746], [7.837869, 1.945674, 6.480252], [1.133711, 5.836095, 17.490712], [3.375149, 7.129672, 18.734228], [5.615964, 8.423526, 19.47705], [1.13451, 5.836125, 20.394375], [3.375177, 7.129656, 21.34156], [5.616154, 8.423579, 22.252107], [7.856215, 4.542528, 0.471159], [10.097208, 5.836894, 1.38279], [12.335995, 7.130754, 2.330169], [7.855521, 4.542929, 3.242623], [10.09724, 5.83177, 3.992003], [12.337415, 7.129935, 5.234844], [3.374109, 7.130273, 16.242255], [10.095972, 8.424032, 15.485731], [10.095933, 5.838235, 14.577473], [3.37291, 7.130965, 13.627816], [10.095933, 8.424054, 12.723062], [10.095956, 5.833966, 11.830871], [3.375841, 7.129273, 10.879102], [7.856133, 4.542575, 9.977191], [10.09606, 5.846712, 9.081026], [3.363514, 7.13639, 8.129695], [7.856756, 4.542215, 7.23107], [10.095984, 5.856843, 6.480252]]}}, {"cell": "clean Σ5(310) tilt boundary", "k_mesh": [4, 3, 2], "energy_eV": -1122879.6833611936, "stress_GPa": [[5.3505, -0.0, -0.0], [-0.0, 3.3657, -0.0], [-0.0, -0.0, 0.2856]], "total_site_moment_bohr_magnetons": 0.0, "start_made_by": "relaxation in the learned potential PET-OMat", "start_angstrom": {"symbols": ["W", "W", "W", "W", "W", "W", "W", "W", "W", "W", "W", "W", "W", "W", "W", "W", "W", "W", "W", "W", "W", "W", "W", "W", "W", "W", "W", "W", "W", "W", "W", "W", "W", "W", "W", "W", "W", "W", "W", "W", "W", "W", "W", "W", "W", "W", "W", "W", "W", "W", "W", "W", "W", "W", "W", "W", "W", "W", "W", "W", "W", "W", "W", "W", "W", "W", "W", "W", "W", "W", "W", "W", "W", "W", "W", "W", "W", "W", "W", "W", "W", "W", "W", "W", "W", "W", "W", "W", "W", "W", "W", "W", "W", "W", "W", "W", "W", "W", "W", "W", "W", "W", "W", "W", "W", "W", "W", "W"], "cell": [[9.5064, 0.0, 0.0], [0.0, 10.020625, -0.0], [0.0, 0.0, 18.675206]], "positions": [[2.373036, 4.049415, 14.532093], [3.667235, 2.016267, 15.774028], [3.725442, 5.015273, 16.673245], [2.123932, 3.023642, 17.701114], [0.545757, 0.999343, 0.038928], [3.714557, 4.023416, 1.012449], [2.123932, 1.999118, 2.02547], [2.141042, 5.017799, 3.053339], [3.667235, 3.006492, 3.952556], [1.078836, 2.016267, 13.290159], [2.605029, 0.00496, 12.390942], [2.622139, 3.023642, 11.363073], [1.031514, 0.999343, 10.350052], [8.953514, 9.033728, 9.376531], [2.622139, 1.999118, 8.363511], [1.020629, 0.007487, 7.335642], [1.078836, 3.006492, 6.436425], [2.373036, 0.973344, 5.19449], [3.957436, 9.059728, 14.532093], [5.251635, 7.02658, 15.774028], [5.309842, 0.00496, 16.673245], [3.708332, 8.033954, 17.701114], [2.130157, 6.009656, 0.038928], [5.298957, 9.033728, 1.012449], [3.708332, 7.00943, 2.02547], [3.725442, 0.007487, 3.053339], [5.251635, 8.016805, 3.952556], [2.663236, 7.02658, 13.290159], [4.189429, 5.015273, 12.390942], [4.206539, 8.033954, 11.363073], [2.615914, 6.009656, 10.350052], [1.031514, 4.023416, 9.376531], [4.206539, 7.00943, 8.363511], [2.605029, 5.017799, 7.335642], [2.663236, 8.016805, 6.436425], [3.957436, 5.983657, 5.19449], [5.541836, 4.049415, 14.532093], [6.836035, 2.016267, 15.774028], [6.894242, 5.015273, 16.673245], [5.292732, 3.023642, 17.701114], [3.714557, 0.999343, 0.038928], [6.883357, 4.023416, 1.012449], [5.292732, 1.999118, 2.02547], [5.309842, 5.017799, 3.053339], [6.836035, 3.006492, 3.952556], [4.247636, 2.016267, 13.290159], [5.773829, 0.00496, 12.390942], [5.790939, 3.023642, 11.363073], [4.200314, 0.999343, 10.350052], [2.615914, 9.033728, 9.376531], [5.790939, 1.999118, 8.363511], [4.189429, 0.007487, 7.335642], [4.247636, 3.006492, 6.436425], [5.541836, 0.973344, 5.19449], [7.126236, 9.059728, 14.532093], [8.420435, 7.02658, 15.774028], [8.478642, 0.00496, 16.673245], [6.877132, 8.033954, 17.701114], [5.298957, 6.009656, 0.038928], [8.467757, 9.033728, 1.012449], [6.877132, 7.00943, 2.02547], [6.894242, 0.007487, 3.053339], [8.420435, 8.016805, 3.952556], [5.832036, 7.02658, 13.290159], [7.358229, 5.015273, 12.390942], [7.375339, 8.033954, 11.363073], [5.784714, 6.009656, 10.350052], [4.200314, 4.023416, 9.376531], [7.375339, 7.00943, 8.363511], [5.773829, 5.017799, 7.335642], [5.832036, 8.016805, 6.436425], [7.126236, 5.983657, 5.19449], [8.710636, 4.049415, 14.532093], [0.498435, 2.016267, 15.774028], [0.556642, 5.015273, 16.673245], [8.461532, 3.023642, 17.701114], [6.883357, 0.999343, 0.038928], [0.545757, 4.023416, 1.012449], [8.461532, 1.999118, 2.02547], [8.478642, 5.017799, 3.053339], [0.498435, 3.006492, 3.952556], [7.416436, 2.016267, 13.290159], [8.942629, 0.00496, 12.390942], [8.959739, 3.023642, 11.363073], [7.369114, 0.999343, 10.350052], [5.784714, 9.033728, 9.376531], [8.959739, 1.999118, 8.363511], [7.358229, 0.007487, 7.335642], [7.416436, 3.006492, 6.436425], [8.710636, 0.973344, 5.19449], [0.788636, 9.059728, 14.532093], [2.082835, 7.02658, 15.774028], [2.141042, 0.00496, 16.673245], [0.539532, 8.033954, 17.701114], [8.467757, 6.009656, 0.038928], [2.130157, 9.033728, 1.012449], [0.539532, 7.00943, 2.02547], [0.556642, 0.007487, 3.053339], [2.082835, 8.016805, 3.952556], [9.000836, 7.02658, 13.290159], [1.020629, 5.015273, 12.390942], [1.037739, 8.033954, 11.363073], [8.953514, 6.009656, 10.350052], [7.369114, 4.023416, 9.376531], [1.037739, 7.00943, 8.363511], [8.942629, 5.017799, 7.335642], [9.000836, 8.016805, 6.436425], [0.788636, 5.983657, 5.19449]]}, "relaxed_by_dft_angstrom": {"symbols": ["W", "W", "W", "W", "W", "W", "W", "W", "W", "W", "W", "W", "W", "W", "W", "W", "W", "W", "W", "W", "W", "W", "W", "W", "W", "W", "W", "W", "W", "W", "W", "W", "W", "W", "W", "W", "W", "W", "W", "W", "W", "W", "W", "W", "W", "W", "W", "W", "W", "W", "W", "W", "W", "W", "W", "W", "W", "W", "W", "W", "W", "W", "W", "W", "W", "W", "W", "W", "W", "W", "W", "W", "W", "W", "W", "W", "W", "W", "W", "W", "W", "W", "W", "W", "W", "W", "W", "W", "W", "W", "W", "W", "W", "W", "W", "W", "W", "W", "W", "W", "W", "W", "W", "W", "W", "W", "W", "W"], "cell": [[9.5064, 0.0, 0.0], [0.0, 10.020625, 0.0], [0.0, 0.0, 18.675206]], "positions": [[2.373036, 4.037517, 14.532093], [3.594431, 2.003115, 15.765223], [3.662428, 5.007804, 16.67887], [2.076861, 3.022158, 17.704202], [0.490946, 1.002311, 0.036377], [3.659746, 4.020448, 1.015001], [2.076861, 2.000601, 2.022382], [2.078028, 5.025268, 3.047714], [3.594431, 3.019645, 3.961361], [1.15164, 2.003115, 13.298964], [2.668043, -0.002508, 12.385317], [2.66921, 3.022158, 11.359985], [1.086325, 1.002311, 10.352604], [9.008325, 9.030761, 9.37398], [2.66921, 2.000601, 8.366599], [1.083643, 0.014955, 7.341267], [1.15164, 3.019645, 6.42762], [2.373036, 0.985242, 5.19449], [3.957436, 9.047829, 14.532093], [5.178831, 7.013427, 15.765223], [5.246828, -0.002508, 16.67887], [3.661261, 8.032471, 17.704202], [2.075346, 6.012623, 0.036377], [5.244146, 9.030761, 1.015001], [3.661261, 7.010914, 2.022382], [3.662428, 0.014955, 3.047714], [5.178831, 8.029957, 3.961361], [2.73604, 7.013427, 13.298964], [4.252443, 5.007804, 12.385317], [4.25361, 8.032471, 11.359985], [2.670725, 6.012623, 10.352604], [1.086325, 4.020448, 9.37398], [4.25361, 7.010914, 8.366599], [2.668043, 5.025268, 7.341267], [2.73604, 8.029957, 6.42762], [3.957436, 5.995555, 5.19449], [5.541836, 4.037517, 14.532093], [6.763231, 2.003115, 15.765223], [6.831228, 5.007804, 16.67887], [5.245661, 3.022158, 17.704202], [3.659746, 1.002311, 0.036377], [6.828546, 4.020448, 1.015001], [5.245661, 2.000601, 2.022382], [5.246828, 5.025268, 3.047714], [6.763231, 3.019645, 3.961361], [4.32044, 2.003115, 13.298964], [5.836843, -0.002508, 12.385317], [5.83801, 3.022158, 11.359985], [4.255125, 1.002311, 10.352604], [2.670725, 9.030761, 9.37398], [5.83801, 2.000601, 8.366599], [4.252443, 0.014955, 7.341267], [4.32044, 3.019645, 6.42762], [5.541836, 0.985242, 5.19449], [7.126236, 9.047829, 14.532093], [8.347631, 7.013427, 15.765223], [8.415628, -0.002508, 16.67887], [6.830061, 8.032471, 17.704202], [5.244146, 6.012623, 0.036377], [8.412946, 9.030761, 1.015001], [6.830061, 7.010914, 2.022382], [6.831228, 0.014955, 3.047714], [8.347631, 8.029957, 3.961361], [5.90484, 7.013427, 13.298964], [7.421243, 5.007804, 12.385317], [7.42241, 8.032471, 11.359985], [5.839525, 6.012623, 10.352604], [4.255125, 4.020448, 9.37398], [7.42241, 7.010914, 8.366599], [5.836843, 5.025268, 7.341267], [5.90484, 8.029957, 6.42762], [7.126236, 5.995555, 5.19449], [8.710636, 4.037517, 14.532093], [0.425631, 2.003115, 15.765223], [0.493628, 5.007804, 16.67887], [8.414461, 3.022158, 17.704202], [6.828546, 1.002311, 0.036377], [0.490946, 4.020448, 1.015001], [8.414461, 2.000601, 2.022382], [8.415628, 5.025268, 3.047714], [0.425631, 3.019645, 3.961361], [7.48924, 2.003115, 13.298964], [9.005643, -0.002508, 12.385317], [9.00681, 3.022158, 11.359985], [7.423925, 1.002311, 10.352604], [5.839525, 9.030761, 9.37398], [9.00681, 2.000601, 8.366599], [7.421243, 0.014955, 7.341267], [7.48924, 3.019645, 6.42762], [8.710636, 0.985242, 5.19449], [0.788636, 9.047829, 14.532093], [2.010031, 7.013427, 15.765223], [2.078028, -0.002508, 16.67887], [0.492461, 8.032471, 17.704202], [8.412946, 6.012623, 0.036377], [2.075346, 9.030761, 1.015001], [0.492461, 7.010914, 2.022382], [0.493628, 0.014955, 3.047714], [2.010031, 8.029957, 3.961361], [9.07364, 7.013427, 13.298964], [1.083643, 5.007804, 12.385317], [1.08481, 8.032471, 11.359985], [9.008325, 6.012623, 10.352604], [7.423925, 4.020448, 9.37398], [1.08481, 7.010914, 8.366599], [9.005643, 5.025268, 7.341267], [9.07364, 8.029957, 6.42762], [0.788636, 5.995555, 5.19449]]}}, {"cell": "Σ5(310) tilt boundary with one V", "site": "in place of one W, 0.0 Å from site 1, with like sites only 2.57 Å apart, 13 neighbours at 2.53–3.46 Å and the next at 4.04", "energy_from_the_grain_eV": 0.038, "dft_version": "0.2.0", "k_mesh": [4, 3, 2], "energy_eV": -1115399.9124077212, "stress_GPa": [[5.6887, -0.0458, -0.0314], [-0.0458, 3.6884, -0.1132], [-0.0314, -0.1132, 0.9519]], "total_site_moment_bohr_magnetons": 0.0, "start_made_by": "relaxation in the learned potential PET-OMat", "start_angstrom": {"symbols": ["W", "W", "W", "W", "W", "W", "W", "W", "W", "W", "W", "W", "W", "W", "W", "W", "W", "W", "W", "W", "W", "W", "W", "W", "W", "W", "W", "W", "W", "W", "W", "W", "W", "W", "W", "W", "W", "W", "W", "W", "W", "W", "W", "W", "W", "W", "W", "W", "W", "W", "W", "W", "W", "W", "W", "W", "W", "W", "W", "W", "W", "W", "W", "W", "W", "W", "W", "W", "W", "W", "W", "W", "W", "W", "W", "W", "W", "W", "W", "W", "W", "W", "W", "W", "W", "W", "W", "W", "W", "W", "W", "V", "W", "W", "W", "W", "W", "W", "W", "W", "W", "W", "W", "W", "W", "W", "W", "W"], "cell": [[9.5064, 0.0, 0.0], [0.0, 10.020625, 0.0], [0.0, 0.0, 18.675206]], "positions": [[2.370427, 4.035376, 14.545596], [3.599047, 2.010358, 15.770336], [3.653981, 5.026032, 16.669781], [2.080254, 3.032449, 17.704269], [0.495229, 1.008822, 0.035382], [3.66172, 4.028839, 1.015016], [2.079122, 2.00739, 2.024322], [2.079812, 5.032285, 3.047954], [3.595893, 3.024772, 3.964345], [1.153657, 2.001015, 13.306306], [2.66704, -0.005432, 12.397279], [2.669249, 3.020761, 11.369154], [1.086183, 0.998258, 10.362889], [9.009392, 9.028142, 9.385915], [2.668557, 1.999102, 8.374724], [1.084034, 0.013695, 7.349535], [1.151491, 3.020006, 6.43342], [2.375676, 0.987792, 5.199822], [3.954803, 9.051636, 14.548689], [5.171762, 7.023896, 15.7706], [5.251524, 0.005716, 16.684143], [3.656428, 8.036031, 17.696702], [2.078231, 6.025473, 0.023039], [5.24311, 9.034259, 1.010224], [3.662846, 7.01664, 2.024106], [3.66408, 0.02068, 3.048569], [5.180914, 8.03542, 3.962949], [2.727563, 7.012725, 13.369297], [4.246253, 5.010446, 12.400782], [4.243107, 8.02603, 11.387506], [2.669219, 6.012516, 10.372291], [1.085939, 4.018907, 9.382376], [4.251913, 7.011299, 8.37836], [2.668222, 5.025587, 7.351048], [2.735218, 8.030012, 6.434924], [3.960172, 5.999118, 5.200409], [5.542619, 4.039444, 14.537591], [6.76792, 2.011056, 15.771024], [6.832467, 5.017104, 16.679105], [5.246729, 3.035855, 17.704889], [3.660771, 1.010774, 0.0366], [6.831694, 4.028295, 1.014963], [5.247925, 2.006519, 2.023328], [5.248458, 5.031558, 3.049737], [6.764938, 3.024861, 3.963666], [4.321362, 2.001583, 13.30632], [5.836067, -0.003779, 12.393226], [5.836629, 3.021817, 11.368031], [4.254036, 0.998387, 10.362353], [2.670202, 9.027044, 9.387234], [5.837446, 1.999591, 8.374325], [4.252412, 0.013919, 7.349407], [4.319668, 3.02018, 6.433858], [5.544563, 0.988161, 5.199048], [7.125142, 9.052304, 14.5385], [8.354673, 7.020771, 15.768278], [8.421472, 0.00304, 16.680308], [6.835534, 8.038257, 17.705165], [5.244603, 6.020085, 0.035739], [8.420444, 9.033923, 1.009528], [6.832731, 7.017303, 2.022193], [6.833505, 0.020271, 3.04868], [8.350025, 8.035328, 3.962627], [5.905545, 7.012403, 13.307943], [7.418971, 5.005362, 12.391367], [7.420393, 8.031526, 11.368418], [5.836435, 6.012258, 10.363576], [4.254094, 4.019599, 9.383328], [7.421145, 7.010503, 8.374649], [5.836564, 5.025445, 7.34879], [5.903094, 8.03052, 6.434115], [7.128724, 5.999792, 5.199209], [8.711266, 4.043164, 14.538708], [0.427229, 2.009929, 15.768563], [0.508506, 5.029763, 16.672427], [8.422891, 3.037388, 17.702853], [6.831815, 1.008117, 0.036939], [0.495005, 4.028897, 1.015043], [8.417333, 2.006498, 2.022221], [8.417588, 5.031546, 3.049265], [0.426756, 3.024608, 3.96429], [7.490811, 2.00124, 13.306287], [9.01066, -0.007906, 12.404252], [9.007473, 3.019152, 11.367665], [7.424365, 0.99942, 10.362175], [5.837295, 9.028128, 9.384921], [9.006501, 1.999136, 8.373945], [7.42109, 0.013699, 7.348862], [7.488378, 3.020006, 6.433226], [8.712787, 0.987774, 5.198658], [0.803369, 9.004054, 14.546545], [2.010837, 7.027006, 15.786803], [2.082832, -0.002492, 16.673343], [0.510307, 8.032175, 17.687477], [8.418257, 6.020312, 0.034923], [2.078114, 9.036756, 1.013051], [0.496045, 7.017606, 2.022215], [0.496016, 0.0207, 3.048171], [2.011707, 8.035116, 3.9646], [9.0715, 7.00631, 13.305282], [1.084171, 5.006476, 12.398029], [1.086852, 8.026698, 11.377418], [9.008004, 6.010394, 10.361607], [7.422955, 4.019361, 9.381607], [1.084215, 7.009952, 8.376019], [9.00575, 5.024975, 7.347984], [9.072938, 8.030464, 6.433954], [0.791206, 5.998932, 5.199506]]}, "relaxed_by_dft_angstrom": {"symbols": ["W", "W", "W", "W", "W", "W", "W", "W", "W", "W", "W", "W", "W", "W", "W", "W", "W", "W", "W", "W", "W", "W", "W", "W", "W", "W", "W", "W", "W", "W", "W", "W", "W", "W", "W", "W", "W", "W", "W", "W", "W", "W", "W", "W", "W", "W", "W", "W", "W", "W", "W", "W", "W", "W", "W", "W", "W", "W", "W", "W", "W", "W", "W", "W", "W", "W", "W", "W", "W", "W", "W", "W", "W", "W", "W", "W", "W", "W", "W", "W", "W", "W", "W", "W", "W", "W", "W", "W", "W", "W", "W", "V", "W", "W", "W", "W", "W", "W", "W", "W", "W", "W", "W", "W", "W", "W", "W", "W"], "cell": [[9.5064, 0.0, 0.0], [0.0, 10.020625, 0.0], [0.0, 0.0, 18.675206]], "positions": [[2.367049, 4.036409, 14.54409], [3.592387, 2.009837, 15.77051], [3.648847, 5.029492, 16.667648], [2.075013, 3.03318, 17.701523], [0.490401, 1.009509, 0.035157], [3.657598, 4.030113, 1.014495], [2.074893, 2.007566, 2.023226], [2.076916, 5.031704, 3.047492], [3.591819, 3.024593, 3.964629], [1.160714, 1.999888, 13.30781], [2.670875, -0.007585, 12.398717], [2.673909, 3.020417, 11.370416], [1.089746, 0.999264, 10.363865], [9.013296, 9.029393, 9.386695], [2.673081, 1.999731, 8.375173], [1.087417, 0.015405, 7.34984], [1.155562, 3.020343, 6.43309], [2.374788, 0.98771, 5.199025], [3.95114, 9.049156, 14.547985], [5.164092, 7.023988, 15.772797], [5.245947, 0.004547, 16.683963], [3.653945, 8.038466, 17.702286], [2.073875, 6.026202, 0.022634], [5.240633, 9.036086, 1.013252], [3.658693, 7.01641, 2.024966], [3.66228, 0.020688, 3.048519], [5.177595, 8.035148, 3.964084], [2.736561, 7.007881, 13.362499], [4.252648, 5.00801, 12.400224], [4.2488, 8.026313, 11.385636], [2.673678, 6.012538, 10.371101], [1.090257, 4.019524, 9.382599], [4.256536, 7.011632, 8.378417], [2.671674, 5.026794, 7.350497], [2.739072, 8.030811, 6.434714], [3.959127, 5.999062, 5.199807], [5.542241, 4.037454, 14.536729], [6.759865, 2.008523, 15.771241], [6.827577, 5.016302, 16.678905], [5.241734, 3.035468, 17.703983], [3.657104, 1.012287, 0.037032], [6.827433, 4.02882, 1.014378], [5.244111, 2.006864, 2.023171], [5.245729, 5.031073, 3.049276], [6.761272, 3.024895, 3.965197], [4.329303, 2.002127, 13.308176], [5.841435, -0.00544, 12.393346], [5.84158, 3.022045, 11.36867], [4.258215, 0.999347, 10.362529], [2.673914, 9.028276, 9.386983], [5.841834, 1.999973, 8.374519], [4.255566, 0.01539, 7.349777], [4.324214, 3.020809, 6.432683], [5.543115, 0.987673, 5.198969], [7.125565, 9.049215, 14.537477], [8.349855, 7.017966, 15.771227], [8.417119, 0.002651, 16.679043], [6.830998, 8.039479, 17.705502], [5.240722, 6.02072, 0.035549], [8.415269, 9.035472, 1.011773], [6.828819, 7.01759, 2.022358], [6.832179, 0.019943, 3.050178], [8.347595, 8.03389, 3.963764], [5.913642, 7.011527, 13.311252], [7.422543, 5.004405, 12.390794], [7.42503, 8.031536, 11.371078], [5.840971, 6.013258, 10.363601], [4.258269, 4.020501, 9.383055], [7.425524, 7.011295, 8.374571], [5.839957, 5.026415, 7.348742], [5.908007, 8.031098, 6.434181], [7.127834, 5.999248, 5.199182], [8.710455, 4.043294, 14.538303], [0.421916, 2.007964, 15.767977], [0.501853, 5.029841, 16.670008], [8.416745, 3.036666, 17.700828], [6.827676, 1.008908, 0.037531], [0.490564, 4.029353, 1.014231], [8.41352, 2.007018, 2.021541], [8.414826, 5.030954, 3.04819], [0.423565, 3.024324, 3.965002], [7.497937, 2.001623, 13.307634], [9.014912, -0.009096, 12.408023], [9.011992, 3.01916, 11.369042], [7.42811, 1.000197, 10.362247], [5.84226, 9.028981, 9.384635], [9.010842, 1.999707, 8.374811], [7.424933, 0.015507, 7.34859], [7.492476, 3.020473, 6.433404], [8.711553, 0.988282, 5.197438], [0.804553, 9.000061, 14.546303], [1.996447, 7.023823, 15.778585], [2.079359, -0.003501, 16.672545], [0.503791, 8.033417, 17.686236], [8.413845, 6.020847, 0.03413], [2.073678, 9.038015, 1.012421], [0.49158, 7.017287, 2.021566], [0.494034, 0.020291, 3.047847], [2.009202, 8.035094, 3.965078], [9.081242, 7.003585, 13.310674], [1.087476, 5.005378, 12.397879], [1.09024, 8.027892, 11.377323], [9.012159, 6.011271, 10.361838], [7.427041, 4.020484, 9.381152], [1.088503, 7.010856, 8.376475], [9.009292, 5.026314, 7.347888], [9.078293, 8.031611, 6.433763], [0.790016, 5.998267, 5.198598]]}}, {"cell": "Σ5(310) tilt boundary with one V", "site": "in place of one W, 0.0 Å from site 4, 14 neighbours at 2.63–3.34 Å and the next at 4.39", "energy_from_the_grain_eV": 0.099, "dft_version": "0.2.0", "k_mesh": [4, 3, 2], "energy_eV": -1115399.8543692988, "stress_GPa": [[5.8018, -0.0267, -0.0196], [-0.0267, 3.8008, -0.0394], [-0.0196, -0.0394, 0.7694]], "total_site_moment_bohr_magnetons": 0.0, "start_made_by": "relaxation in the learned potential PET-OMat", "start_angstrom": {"symbols": ["W", "W", "W", "V", "W", "W", "W", "W", "W", "W", "W", "W", "W", "W", "W", "W", "W", "W", "W", "W", "W", "W", "W", "W", "W", "W", "W", "W", "W", "W", "W", "W", "W", "W", "W", "W", "W", "W", "W", "W", "W", "W", "W", "W", "W", "W", "W", "W", "W", "W", "W", "W", "W", "W", "W", "W", "W", "W", "W", "W", "W", "W", "W", "W", "W", "W", "W", "W", "W", "W", "W", "W", "W", "W", "W", "W", "W", "W", "W", "W", "W", "W", "W", "W", "W", "W", "W", "W", "W", "W", "W", "W", "W", "W", "W", "W", "W", "W", "W", "W", "W", "W", "W", "W", "W", "W", "W", "W"], "cell": [[9.5064, 0.0, 0.0], [0.0, 10.020625, 0.0], [0.0, 0.0, 18.675206]], "positions": [[2.370367, 4.042206, 14.54592], [3.568139, 2.030849, 15.791978], [3.654931, 5.000873, 16.693154], [2.085862, 3.032811, 17.715991], [0.503355, 1.019495, 0.033695], [3.650484, 4.017152, 1.005264], [2.079225, 2.007655, 2.017984], [2.079657, 5.029045, 3.047833], [3.594678, 3.023718, 3.96378], [1.148067, 2.000732, 13.316045], [2.666693, -0.001097, 12.395425], [2.669381, 3.020586, 11.374239], [1.086397, 1.002467, 10.361716], [9.008357, 9.030542, 9.380042], [2.669234, 2.00117, 8.374066], [1.084209, 0.015358, 7.347254], [1.151842, 3.020624, 6.432679], [2.375385, 0.988624, 5.198156], [3.955186, 9.043752, 14.543754], [5.176371, 7.009724, 15.774207], [5.244411, 0.006236, 16.6786], [3.662786, 8.038412, 17.7088], [2.076997, 6.008651, 0.037025], [5.243822, 9.040411, 1.014116], [3.662482, 7.015525, 2.024302], [3.663814, 0.020556, 3.049942], [5.180649, 8.033745, 3.961748], [2.734603, 7.014315, 13.305107], [4.251554, 5.00803, 12.394352], [4.253466, 8.032932, 11.367228], [2.670705, 6.011379, 10.35972], [1.086836, 4.019398, 9.381758], [4.253703, 7.010998, 8.372272], [2.668902, 5.025354, 7.346843], [2.736583, 8.030943, 6.431915], [3.959993, 5.998026, 5.196843], [5.542445, 4.042686, 14.542541], [6.765901, 2.010653, 15.772269], [6.835473, 5.010198, 16.685892], [5.243039, 3.02809, 17.710089], [3.653161, 1.019522, 0.0334], [6.831491, 4.02391, 1.016915], [5.245826, 2.006016, 2.023722], [5.245318, 5.028283, 3.044919], [6.76439, 3.025226, 3.962227], [4.320035, 2.000862, 13.325737], [5.835495, -0.001794, 12.395467], [5.835972, 3.020621, 11.372844], [4.254626, 1.002842, 10.363684], [2.67089, 9.030881, 9.380746], [5.837634, 2.00122, 8.373863], [4.253343, 0.015423, 7.347584], [4.320669, 3.020505, 6.432531], [5.544633, 0.988709, 5.198335], [7.126051, 9.047747, 14.542089], [8.355551, 7.010259, 15.774348], [8.422204, 0.006488, 16.679339], [6.832558, 8.039216, 17.706257], [5.244065, 6.016146, 0.039362], [8.418225, 9.040723, 1.013694], [6.832074, 7.016043, 2.022646], [6.832827, 0.021177, 3.048475], [8.349, 8.033623, 3.96164], [5.90417, 7.013182, 13.307573], [7.42134, 5.007391, 12.39527], [7.421291, 8.032047, 11.366427], [5.839583, 6.011445, 10.360142], [4.255118, 4.019348, 9.382584], [7.422374, 7.011003, 8.371633], [5.837512, 5.025405, 7.346754], [5.905083, 8.030571, 6.431165], [7.128861, 5.997774, 5.196653], [8.716112, 4.03451, 14.545382], [0.456213, 2.021203, 15.792168], [0.50934, 4.998473, 16.693618], [8.427069, 3.02741, 17.710454], [6.830998, 1.008325, 0.036961], [0.505916, 4.017028, 1.005762], [8.418814, 2.005913, 2.023573], [8.419561, 5.028361, 3.044624], [0.427216, 3.024262, 3.963953], [7.489502, 2.002493, 13.308547], [9.005086, -0.003036, 12.391927], [9.006875, 3.021474, 11.368943], [7.423325, 1.002071, 10.360683], [5.83942, 9.030746, 9.380671], [9.006735, 2.000835, 8.373112], [7.421658, 0.015238, 7.346725], [7.489028, 3.020532, 6.432108], [8.713046, 0.988981, 5.198473], [0.787519, 9.048187, 14.541779], [2.01303, 7.013569, 15.772767], [2.078633, 0.008325, 16.687345], [0.496629, 8.037718, 17.708476], [8.417711, 6.015652, 0.039493], [2.077789, 9.037521, 1.016638], [0.495325, 7.015732, 2.024124], [0.495678, 0.020651, 3.050266], [2.01133, 8.034168, 3.963877], [9.072214, 7.014176, 13.305828], [1.082094, 5.008303, 12.392793], [1.084576, 8.032677, 11.365983], [9.008336, 6.011525, 10.359627], [7.423739, 4.019478, 9.381954], [1.084843, 7.010862, 8.371852], [9.006162, 5.025361, 7.346545], [9.073918, 8.031041, 6.431028], [0.791103, 5.998064, 5.197379]]}, "relaxed_by_dft_angstrom": {"symbols": ["W", "W", "W", "V", "W", "W", "W", "W", "W", "W", "W", "W", "W", "W", "W", "W", "W", "W", "W", "W", "W", "W", "W", "W", "W", "W", "W", "W", "W", "W", "W", "W", "W", "W", "W", "W", "W", "W", "W", "W", "W", "W", "W", "W", "W", "W", "W", "W", "W", "W", "W", "W", "W", "W", "W", "W", "W", "W", "W", "W", "W", "W", "W", "W", "W", "W", "W", "W", "W", "W", "W", "W", "W", "W", "W", "W", "W", "W", "W", "W", "W", "W", "W", "W", "W", "W", "W", "W", "W", "W", "W", "W", "W", "W", "W", "W", "W", "W", "W", "W", "W", "W", "W", "W", "W", "W", "W", "W"], "cell": [[9.5064, 0.0, 0.0], [0.0, 10.020625, 0.0], [0.0, 0.0, 18.675206]], "positions": [[2.369826, 4.03894, 14.546463], [3.573468, 2.025175, 15.79333], [3.652278, 5.00035, 16.691496], [2.08032, 3.029738, 17.716088], [0.498042, 1.016285, 0.036344], [3.647721, 4.01734, 1.006882], [2.074935, 2.006541, 2.018181], [2.07696, 5.027393, 3.047884], [3.59227, 3.022965, 3.963264], [1.159637, 2.000446, 13.315498], [2.671375, -0.002426, 12.393578], [2.673007, 3.021875, 11.372001], [1.090284, 1.003843, 10.360826], [9.011825, 9.032239, 9.379702], [2.673446, 2.002286, 8.373617], [1.087366, 0.017098, 7.346655], [1.155991, 3.021123, 6.432418], [2.374382, 0.988609, 5.198458], [3.953078, 9.045698, 14.543543], [5.171584, 7.007894, 15.772474], [5.241094, 0.006092, 16.67968], [3.657675, 8.037078, 17.706837], [2.072916, 6.007497, 0.037246], [5.240434, 9.039059, 1.014848], [3.658861, 7.014588, 2.024026], [3.660986, 0.018901, 3.050755], [5.177233, 8.032545, 3.963121], [2.740924, 7.016626, 13.305398], [4.255104, 5.008132, 12.394316], [4.257466, 8.033882, 11.366737], [2.67444, 6.013165, 10.359312], [1.090252, 4.021176, 9.381457], [4.25784, 7.01199, 8.371855], [2.671824, 5.02688, 7.346665], [2.741298, 8.031063, 6.430516], [3.9586, 5.995972, 5.195993], [5.543728, 4.04179, 14.539908], [6.761337, 2.010796, 15.774747], [6.831397, 5.010014, 16.686253], [5.236795, 3.027965, 17.710773], [3.651074, 1.016844, 0.034776], [6.82741, 4.023782, 1.01835], [5.24184, 2.00475, 2.023938], [5.244065, 5.027246, 3.045948], [6.761654, 3.024521, 3.963368], [4.322993, 2.002583, 13.324402], [5.838735, -0.001641, 12.395695], [5.840646, 3.021952, 11.373826], [4.259024, 1.004346, 10.362904], [2.674617, 9.03228, 9.379942], [5.841851, 2.002366, 8.373881], [4.25626, 0.017265, 7.346912], [4.324413, 3.021708, 6.431435], [5.543245, 0.988715, 5.19798], [7.123853, 9.045746, 14.542119], [8.347206, 7.009537, 15.773283], [8.417085, 0.005981, 16.678209], [6.827694, 8.037777, 17.705731], [5.239489, 6.016015, 0.039535], [8.413537, 9.039501, 1.013998], [6.82798, 7.014328, 2.023085], [6.830334, 0.019302, 3.048539], [8.346039, 8.031509, 3.962683], [5.908173, 7.01432, 13.306757], [7.42509, 5.007812, 12.395326], [7.425745, 8.033732, 11.36747], [5.843449, 6.013026, 10.360277], [4.259224, 4.021004, 9.382067], [7.426334, 7.012123, 8.371738], [5.840467, 5.026945, 7.347059], [5.909623, 8.031493, 6.431003], [7.126729, 5.997167, 5.196628], [8.717506, 4.038237, 14.544157], [0.444652, 2.018938, 15.789248], [0.504813, 4.999294, 16.693135], [8.425151, 3.027077, 17.710312], [6.827746, 1.007319, 0.037481], [0.500313, 4.018329, 1.009559], [8.415163, 2.004917, 2.024099], [8.416171, 5.027541, 3.046238], [0.423506, 3.023549, 3.965382], [7.497298, 2.001923, 13.312808], [9.009419, -0.003096, 12.392199], [9.011432, 3.022542, 11.370536], [7.427261, 1.004157, 10.361354], [5.84324, 9.032327, 9.380348], [9.010477, 2.00219, 8.373269], [7.424809, 0.017151, 7.346906], [7.493283, 3.021247, 6.432308], [8.711082, 0.988529, 5.197417], [0.784568, 9.048985, 14.540564], [2.007106, 7.010536, 15.771858], [2.074369, 0.010933, 16.685507], [0.491055, 8.037287, 17.70588], [8.413212, 6.015613, 0.04013], [2.07361, 9.037625, 1.015878], [0.491238, 7.015176, 2.02347], [0.493231, 0.018902, 3.051035], [2.008492, 8.032706, 3.963882], [9.078602, 7.015011, 13.306685], [1.08676, 5.008515, 12.394441], [1.088322, 8.033487, 11.366215], [9.012021, 6.013129, 10.359787], [7.427792, 4.021164, 9.382389], [1.088712, 7.012238, 8.371656], [9.009272, 5.027036, 7.346576], [9.078526, 8.031754, 6.430236], [0.789809, 5.997542, 5.197051]]}}, {"cell": "Σ5(310) tilt boundary with one V", "site": "in place of one W, 0.0 Å from site 3, 13 neighbours at 2.64–3.18 Å and the next at 4.05", "energy_from_the_grain_eV": 0.193, "dft_version": "0.2.0", "k_mesh": [4, 3, 2], "energy_eV": -1115399.7604062012, "stress_GPa": [[5.7503, -0.0463, -0.0773], [-0.0463, 3.7781, -0.0211], [-0.0773, -0.0211, 0.7345]], "total_site_moment_bohr_magnetons": 0.0, "start_made_by": "relaxation in the learned potential PET-OMat", "start_angstrom": {"symbols": ["W", "W", "W", "W", "W", "W", "W", "W", "W", "W", "W", "W", "W", "W", "W", "W", "W", "W", "W", "W", "W", "W", "W", "W", "W", "W", "W", "W", "W", "W", "W", "W", "W", "W", "W", "W", "W", "W", "W", "W", "W", "W", "W", "W", "W", "W", "W", "W", "W", "W", "W", "W", "W", "W", "W", "W", "W", "W", "W", "W", "W", "V", "W", "W", "W", "W", "W", "W", "W", "W", "W", "W", "W", "W", "W", "W", "W", "W", "W", "W", "W", "W", "W", "W", "W", "W", "W", "W", "W", "W", "W", "W", "W", "W", "W", "W", "W", "W", "W", "W", "W", "W", "W", "W", "W", "W", "W", "W"], "cell": [[9.5064, 0.0, 0.0], [0.0, 10.020625, 0.0], [0.0, 0.0, 18.675206]], "positions": [[2.373483, 4.041243, 14.540897], [3.593132, 2.006727, 15.771786], [3.660983, 5.010038, 16.689252], [2.075736, 3.022746, 17.715166], [0.48658, 1.002771, 0.04659], [3.660168, 4.017851, 1.025873], [2.075281, 2.000386, 2.03074], [2.076189, 5.028756, 3.056185], [3.59392, 3.01918, 3.964774], [1.154045, 2.005226, 13.305085], [2.670692, -6.3e-05, 12.390358], [2.673189, 3.024294, 11.36389], [1.09081, 1.004353, 10.356434], [9.012328, 9.03245, 9.376868], [2.67586, 2.003486, 8.367327], [1.086995, 0.018662, 7.34521], [1.158492, 3.023514, 6.428403], [2.376623, 0.98777, 5.200457], [3.957732, 9.050602, 14.541071], [5.177475, 7.017499, 15.773598], [5.246041, -0.000488, 16.687149], [3.662282, 8.035478, 17.718417], [2.073374, 6.014144, 0.048911], [5.24919, 9.036358, 1.032281], [3.660769, 7.012734, 2.032796], [3.667605, 0.017512, 3.053777], [5.193601, 8.053839, 3.954838], [2.737992, 7.014878, 13.306501], [4.254925, 5.01048, 12.389702], [4.257144, 8.034467, 11.364972], [2.674719, 6.014459, 10.355886], [1.091477, 4.022458, 9.376204], [4.256475, 7.012623, 8.370084], [2.675867, 5.027143, 7.340175], [2.739532, 8.035723, 6.431318], [3.96351, 6.013206, 5.19462], [5.542141, 4.041097, 14.540175], [6.762489, 2.006462, 15.770923], [6.830286, 5.009776, 16.687435], [5.245139, 3.022652, 17.713728], [3.660022, 1.00293, 0.045767], [6.826153, 4.019433, 1.025296], [5.255278, 1.986305, 2.037015], [5.247046, 5.026158, 3.057624], [6.761323, 3.006244, 3.966997], [4.322615, 2.004961, 13.305139], [5.839409, -8e-05, 12.390252], [5.841552, 3.024012, 11.364097], [4.259121, 1.003957, 10.356844], [2.675341, 9.033346, 9.376881], [5.844448, 2.001778, 8.368449], [4.25864, 0.017738, 7.34287], [4.337097, 3.011418, 6.422407], [5.552365, 0.962559, 5.174609], [7.126996, 9.05084, 14.539835], [8.347262, 7.017697, 15.773649], [8.414582, -0.000526, 16.687921], [6.829044, 8.034803, 17.714391], [5.243407, 6.012829, 0.046614], [8.398732, 9.037816, 1.035881], [6.828273, 7.01883, 2.031133], [6.82287, 0.017692, 3.031292], [8.321878, 8.06528, 3.962975], [5.906908, 7.015035, 13.305775], [7.424199, 5.010387, 12.390304], [7.42582, 8.034348, 11.364499], [5.843366, 6.014477, 10.355912], [4.25991, 4.021606, 9.375259], [7.425958, 7.013547, 8.368563], [5.842317, 5.027302, 7.341608], [5.907309, 8.035557, 6.426156], [7.126818, 6.008753, 5.196476], [8.711453, 4.040846, 14.540607], [0.425366, 2.006774, 15.772019], [0.492556, 5.010243, 16.689578], [8.413064, 3.023028, 17.713652], [6.826872, 1.002036, 0.047315], [0.485453, 4.017893, 1.027059], [8.402905, 1.988875, 2.036277], [8.411653, 5.030311, 3.059596], [0.421224, 3.021037, 3.965355], [7.491567, 2.005111, 13.304565], [9.008508, 4.9e-05, 12.390313], [9.010993, 3.024402, 11.364181], [7.428315, 1.003655, 10.356586], [5.843809, 9.032395, 9.375868], [9.012027, 2.00328, 8.369211], [7.425297, 0.016706, 7.338636], [7.496687, 3.022347, 6.431685], [8.71249, 0.994158, 5.19867], [0.789279, 9.050893, 14.541535], [2.008924, 7.018373, 15.774484], [2.07684, -0.000606, 16.68967], [0.489013, 8.035502, 17.71923], [8.410909, 6.013703, 0.047226], [2.071504, 9.032567, 1.024953], [0.4856, 7.015538, 2.036301], [0.481036, 0.018412, 3.056449], [2.006758, 8.037239, 3.966247], [9.075903, 7.015331, 13.305805], [1.086386, 5.010331, 12.390328], [1.088293, 8.034326, 11.364711], [9.012469, 6.014499, 10.356621], [7.428332, 4.022673, 9.377679], [1.088169, 7.01319, 8.368075], [9.010648, 5.029056, 7.344579], [9.077855, 8.034247, 6.425681], [0.785417, 6.004517, 5.194918]]}, "relaxed_by_dft_angstrom": {"symbols": ["W", "W", "W", "W", "W", "W", "W", "W", "W", "W", "W", "W", "W", "W", "W", "W", "W", "W", "W", "W", "W", "W", "W", "W", "W", "W", "W", "W", "W", "W", "W", "W", "W", "W", "W", "W", "W", "W", "W", "W", "W", "W", "W", "W", "W", "W", "W", "W", "W", "W", "W", "W", "W", "W", "W", "W", "W", "W", "W", "W", "W", "V", "W", "W", "W", "W", "W", "W", "W", "W", "W", "W", "W", "W", "W", "W", "W", "W", "W", "W", "W", "W", "W", "W", "W", "W", "W", "W", "W", "W", "W", "W", "W", "W", "W", "W", "W", "W", "W", "W", "W", "W", "W", "W", "W", "W", "W", "W"], "cell": [[9.5064, 0.0, 0.0], [0.0, 10.020625, 0.0], [0.0, 0.0, 18.675206]], "positions": [[2.373667, 4.040223, 14.539587], [3.589823, 2.005127, 15.772635], [3.658843, 5.009987, 16.689422], [2.071872, 3.023782, 17.714454], [0.483598, 1.003611, 0.046399], [3.656759, 4.019211, 1.026083], [2.07196, 2.000863, 2.030684], [2.074327, 5.027991, 3.057504], [3.591132, 3.016765, 3.96683], [1.15886, 2.005727, 13.305961], [2.673967, -0.000609, 12.390037], [2.676535, 3.024518, 11.364104], [1.09415, 1.005282, 10.35671], [9.015502, 9.033806, 9.377172], [2.680259, 2.003193, 8.367272], [1.090083, 0.018798, 7.345506], [1.166522, 3.023658, 6.427689], [2.375463, 0.985323, 5.199485], [3.957667, 9.048742, 14.540066], [5.174508, 7.015798, 15.774123], [5.243463, -0.000327, 16.686278], [3.657762, 8.035275, 17.716576], [2.070683, 6.014934, 0.048678], [5.24424, 9.036253, 1.028993], [3.657292, 7.012805, 2.034447], [3.666732, 0.017418, 3.05234], [5.181096, 8.050526, 3.961111], [2.742175, 7.014719, 13.306824], [4.258047, 5.009217, 12.38911], [4.260114, 8.034665, 11.36523], [2.678236, 6.015291, 10.355421], [1.094868, 4.023128, 9.376038], [4.260051, 7.012594, 8.369508], [2.679211, 5.027733, 7.340417], [2.743327, 8.035264, 6.431077], [3.95887, 6.011081, 5.194938], [5.542421, 4.040102, 14.539313], [6.758943, 2.005089, 15.77117], [6.827641, 5.010081, 16.687903], [5.241246, 3.023671, 17.712774], [3.656086, 1.003523, 0.04519], [6.823917, 4.02031, 1.026215], [5.250244, 1.989246, 2.034392], [5.245229, 5.024184, 3.060247], [6.762229, 3.002737, 3.966947], [4.326804, 2.005615, 13.305977], [5.842926, -0.000447, 12.391051], [5.845123, 3.024184, 11.364079], [4.262784, 1.004664, 10.356787], [2.678609, 9.033958, 9.376882], [5.848675, 2.001867, 8.368218], [4.262101, 0.017472, 7.341901], [4.34304, 3.008529, 6.419958], [5.551099, 0.957276, 5.171527], [7.127045, 9.048777, 14.539284], [8.344531, 7.015547, 15.774182], [8.411818, -0.000568, 16.686776], [6.82528, 8.034658, 17.714336], [5.240245, 6.012878, 0.047911], [8.398201, 9.03749, 1.031749], [6.822328, 7.020976, 2.034008], [6.817845, 0.018559, 3.030968], [8.315932, 8.070426, 3.964913], [5.910904, 7.014938, 13.306709], [7.426614, 5.009589, 12.389821], [7.428826, 8.034846, 11.365169], [5.846285, 6.014747, 10.356039], [4.263435, 4.021991, 9.374061], [7.42907, 7.013453, 8.370028], [5.844923, 5.028228, 7.338948], [5.91274, 8.035813, 6.428405], [7.124265, 6.012843, 5.194673], [8.711872, 4.042129, 14.539269], [0.421168, 2.005379, 15.772645], [0.489911, 5.01061, 16.690919], [8.409096, 3.024053, 17.712111], [6.823833, 1.001834, 0.047811], [0.48335, 4.018899, 1.027273], [8.399941, 1.992582, 2.033657], [8.410199, 5.030628, 3.061133], [0.417816, 3.019534, 3.966702], [7.496904, 2.005864, 13.305674], [9.01197, -0.000444, 12.390575], [9.014386, 3.024828, 11.364722], [7.431714, 1.004889, 10.35663], [5.846798, 9.033092, 9.376762], [9.015959, 2.004143, 8.369009], [7.428803, 0.017558, 7.340005], [7.501019, 3.023575, 6.430413], [8.714682, 0.993545, 5.203192], [0.788912, 9.048783, 14.540773], [2.006335, 7.016029, 15.774343], [2.07409, -0.000742, 16.689111], [0.485968, 8.03572, 17.717275], [8.407653, 6.014124, 0.048545], [2.068536, 9.032685, 1.024441], [0.482395, 7.01538, 2.036336], [0.475666, 0.0186, 3.056041], [2.000551, 8.038587, 3.967899], [9.079774, 7.015209, 13.306193], [1.089309, 5.009721, 12.390025], [1.091321, 8.034739, 11.364787], [9.015671, 6.0155, 10.356611], [7.431765, 4.023647, 9.376999], [1.091495, 7.013267, 8.368114], [9.013403, 5.029799, 7.343498], [9.078472, 8.033874, 6.427026], [0.782098, 6.005214, 5.194272]]}}, {"cell": "clean Σ5(210) tilt boundary", "k_mesh": [4, 5, 2], "energy_eV": -873348.3189772194, "stress_GPa": [[3.3706, -0.0, -0.0], [-0.0, 5.5311, -0.2072], [-0.0, -0.2072, -0.4242]], "total_site_moment_bohr_magnetons": 0.0, "start_made_by": "relaxation in the learned potential PET-OMat", "start_angstrom": {"symbols": ["W", "W", "W", "W", "W", "W", "W", "W", "W", "W", "W", "W", "W", "W", "W", "W", "W", "W", "W", "W", "W", "W", "W", "W", "W", "W", "W", "W", "W", "W", "W", "W", "W", "W", "W", "W", "W", "W", "W", "W", "W", "W", "W", "W", "W", "W", "W", "W", "W", "W", "W", "W", "W", "W", "W", "W", "W", "W", "W", "W", "W", "W", "W", "W", "W", "W", "W", "W", "W", "W", "W", "W", "W", "W", "W", "W", "W", "W", "W", "W", "W", "W", "W", "W"], "cell": [[9.5064, 0.0, 0.0], [0.0, 7.085652, -0.0], [0.0, 3.306638, 20.520443]], "positions": [[3.970209, 3.600212, 15.519647], [0.779628, 8.123897, 16.835357], [2.358479, 5.814654, 17.08991], [0.761426, 3.705088, 18.057112], [2.355851, 8.637612, 18.879548], [0.770476, 6.485884, 19.421484], [2.352271, 4.395196, 20.117152], [0.767871, 5.997324, 0.43363], [2.354876, 3.906635, 1.129298], [0.771451, 1.754907, 1.671234], [2.345826, 6.687431, 2.49367], [0.774079, 4.577866, 3.460872], [2.364028, 2.268622, 3.715425], [8.723409, 6.792307, 5.031135], [2.373225, 8.440734, 14.781387], [0.788469, 6.260238, 14.281491], [2.377151, 4.167662, 13.43645], [0.790632, 9.103131, 12.713477], [2.374877, 6.957608, 12.073892], [0.790309, 4.85036, 11.343354], [2.374733, 2.725587, 10.60598], [0.790333, 7.666932, 9.944802], [2.374709, 5.542159, 9.207428], [0.790477, 3.434911, 8.47689], [2.375032, 1.289388, 7.837305], [0.792751, 6.224857, 7.114332], [2.372869, 4.132281, 6.269291], [0.788825, 1.951785, 5.769395], [7.139009, 3.600212, 15.519647], [3.948428, 8.123897, 16.835357], [5.527279, 5.814654, 17.08991], [3.930226, 3.705088, 18.057112], [5.524651, 8.637612, 18.879548], [3.939276, 6.485884, 19.421484], [5.521071, 4.395196, 20.117152], [3.936671, 5.997324, 0.43363], [5.523676, 3.906635, 1.129298], [3.940251, 1.754907, 1.671234], [5.514626, 6.687431, 2.49367], [3.942879, 4.577866, 3.460872], [5.532828, 2.268622, 3.715425], [2.385809, 6.792307, 5.031135], [5.542025, 8.440734, 14.781387], [3.957269, 6.260238, 14.281491], [5.545951, 4.167662, 13.43645], [3.959432, 9.103131, 12.713477], [5.543677, 6.957608, 12.073892], [3.959109, 4.85036, 11.343354], [5.543533, 2.725587, 10.60598], [3.959133, 7.666932, 9.944802], [5.543509, 5.542159, 9.207428], [3.959277, 3.434911, 8.47689], [5.543832, 1.289388, 7.837305], [3.961551, 6.224857, 7.114332], [5.541669, 4.132281, 6.269291], [3.957625, 1.951785, 5.769395], [0.801409, 3.600212, 15.519647], [7.117228, 8.123897, 16.835357], [8.696079, 5.814654, 17.08991], [7.099026, 3.705088, 18.057112], [8.693451, 8.637612, 18.879548], [7.108076, 6.485884, 19.421484], [8.689871, 4.395196, 20.117152], [7.105471, 5.997324, 0.43363], [8.692476, 3.906635, 1.129298], [7.109051, 1.754907, 1.671234], [8.683426, 6.687431, 2.49367], [7.111679, 4.577866, 3.460872], [8.701628, 2.268622, 3.715425], [5.554609, 6.792307, 5.031135], [8.710825, 8.440734, 14.781387], [7.126069, 6.260238, 14.281491], [8.714751, 4.167662, 13.43645], [7.128232, 9.103131, 12.713477], [8.712477, 6.957608, 12.073892], [7.127909, 4.85036, 11.343354], [8.712333, 2.725587, 10.60598], [7.127933, 7.666932, 9.944802], [8.712309, 5.542159, 9.207428], [7.128077, 3.434911, 8.47689], [8.712632, 1.289388, 7.837305], [7.130351, 6.224857, 7.114332], [8.710469, 4.132281, 6.269291], [7.126425, 1.951785, 5.769395]]}, "relaxed_by_dft_angstrom": {"symbols": ["W", "W", "W", "W", "W", "W", "W", "W", "W", "W", "W", "W", "W", "W", "W", "W", "W", "W", "W", "W", "W", "W", "W", "W", "W", "W", "W", "W", "W", "W", "W", "W", "W", "W", "W", "W", "W", "W", "W", "W", "W", "W", "W", "W", "W", "W", "W", "W", "W", "W", "W", "W", "W", "W", "W", "W", "W", "W", "W", "W", "W", "W", "W", "W", "W", "W", "W", "W", "W", "W", "W", "W", "W", "W", "W", "W", "W", "W", "W", "W", "W", "W", "W", "W"], "cell": [[9.5064, 0.0, 0.0], [0.0, 7.085652, 0.0], [0.0, 3.306638, 20.520443]], "positions": [[3.996915, 3.588903, 15.539296], [0.775267, 8.171619, 16.817255], [2.34788, 5.810677, 17.122332], [0.736823, 3.701571, 18.064305], [2.341086, 8.6205, 18.886133], [0.757346, 6.487982, 19.422564], [2.335511, 4.38627, 20.125752], [0.751111, 6.006249, 0.42503], [2.341746, 3.904537, 1.128218], [0.756686, 1.772019, 1.664649], [2.321223, 6.690948, 2.486477], [0.76348, 4.581842, 3.42845], [2.359667, 2.2209, 3.733527], [8.750115, 6.803617, 5.011486], [2.380183, 8.383916, 14.762069], [0.794782, 6.221426, 14.262288], [2.389247, 4.145923, 13.441897], [0.799712, 9.100869, 12.711982], [2.382005, 6.95183, 12.055969], [0.797826, 4.84338, 11.342468], [2.383155, 2.723658, 10.603787], [0.798755, 7.668861, 9.946995], [2.382226, 5.549139, 9.208314], [0.797605, 3.440689, 8.494813], [2.384112, 1.29165, 7.8388], [0.804847, 6.246596, 7.108885], [2.379182, 4.171093, 6.288494], [0.795783, 2.008603, 5.788713], [7.165715, 3.588903, 15.539296], [3.944067, 8.171619, 16.817255], [5.51668, 5.810677, 17.122332], [3.905623, 3.701571, 18.064305], [5.509886, 8.6205, 18.886133], [3.926146, 6.487982, 19.422564], [5.504311, 4.38627, 20.125752], [3.919911, 6.006249, 0.42503], [5.510546, 3.904537, 1.128218], [3.925486, 1.772019, 1.664649], [5.490023, 6.690948, 2.486477], [3.93228, 4.581842, 3.42845], [5.528467, 2.2209, 3.733527], [2.412515, 6.803617, 5.011486], [5.548983, 8.383916, 14.762069], [3.963582, 6.221426, 14.262288], [5.558047, 4.145923, 13.441897], [3.968512, 9.100869, 12.711982], [5.550805, 6.95183, 12.055969], [3.966626, 4.84338, 11.342468], [5.551955, 2.723658, 10.603787], [3.967555, 7.668861, 9.946995], [5.551026, 5.549139, 9.208314], [3.966405, 3.440689, 8.494813], [5.552912, 1.29165, 7.8388], [3.973647, 6.246596, 7.108885], [5.547982, 4.171093, 6.288494], [3.964583, 2.008603, 5.788713], [0.828115, 3.588903, 15.539296], [7.112867, 8.171619, 16.817255], [8.68548, 5.810677, 17.122332], [7.074423, 3.701571, 18.064305], [8.678686, 8.6205, 18.886133], [7.094946, 6.487982, 19.422564], [8.673111, 4.38627, 20.125752], [7.088711, 6.006249, 0.42503], [8.679346, 3.904537, 1.128218], [7.094286, 1.772019, 1.664649], [8.658823, 6.690948, 2.486477], [7.10108, 4.581842, 3.42845], [8.697267, 2.2209, 3.733527], [5.581315, 6.803617, 5.011486], [8.717783, 8.383916, 14.762069], [7.132382, 6.221426, 14.262288], [8.726847, 4.145923, 13.441897], [7.137312, 9.100869, 12.711982], [8.719605, 6.95183, 12.055969], [7.135426, 4.84338, 11.342468], [8.720755, 2.723658, 10.603787], [7.136355, 7.668861, 9.946995], [8.719826, 5.549139, 9.208314], [7.135205, 3.440689, 8.494813], [8.721712, 1.29165, 7.8388], [7.142447, 6.246596, 7.108885], [8.716782, 4.171093, 6.288494], [7.133383, 2.008603, 5.788713]]}}, {"cell": "Σ5(210) tilt boundary with one V", "site": "in place of one W, 0.1 Å from site 6, 13 neighbours at 2.53–3.29 Å and the next at 4.11", "energy_from_the_grain_eV": -0.051, "dft_version": "0.2.0", "k_mesh": [4, 5, 2], "energy_eV": -865868.6348269123, "stress_GPa": [[4.3699, -0.0501, -0.1195], [-0.0501, 5.9992, -0.238], [-0.1195, -0.238, 0.4381]], "total_site_moment_bohr_magnetons": 0.0, "start_made_by": "relaxation in the learned potential PET-OMat", "start_angstrom": {"symbols": ["W", "W", "W", "W", "W", "W", "W", "W", "W", "W", "W", "W", "W", "W", "W", "W", "W", "W", "W", "W", "W", "W", "W", "W", "W", "W", "W", "W", "W", "W", "W", "W", "W", "W", "W", "W", "W", "W", "W", "W", "W", "W", "W", "W", "W", "W", "W", "W", "W", "W", "W", "W", "W", "W", "W", "W", "W", "W", "W", "W", "W", "W", "W", "W", "W", "V", "W", "W", "W", "W", "W", "W", "W", "W", "W", "W", "W", "W", "W", "W", "W", "W", "W", "W"], "cell": [[9.5064, 0.0, 0.0], [0.0, 7.085652, 0.0], [0.0, 3.306638, 20.520443]], "positions": [[4.012229, 3.593982, 15.553624], [0.776308, 8.178371, 16.8288], [2.34371, 5.811451, 17.139409], [0.719934, 3.705605, 18.082916], [2.335843, 8.62132, 18.900029], [0.748265, 6.487363, 19.435457], [2.327676, 4.384342, 20.139807], [0.73762, 6.001129, 0.440312], [2.336054, 3.901288, 1.135915], [0.739898, 1.769114, 1.670322], [2.308915, 6.687093, 2.494156], [0.755844, 4.576584, 3.433601], [2.359229, 2.226302, 3.730138], [8.774272, 6.799703, 5.00848], [2.386483, 8.385111, 14.770638], [0.801347, 6.223834, 14.270074], [2.39845, 4.147293, 13.450961], [0.807375, 9.101929, 12.718525], [2.389322, 6.952928, 12.060347], [0.805297, 4.843744, 11.347502], [2.390932, 2.724298, 10.606885], [0.806711, 7.670356, 9.949186], [2.389905, 5.549855, 9.210594], [0.805262, 3.44107, 8.493666], [2.392139, 1.29528, 7.835413], [0.814276, 6.250155, 7.11321], [2.385802, 4.171905, 6.283483], [0.794337, 2.013145, 5.777402], [7.181033, 3.592858, 15.550375], [3.944309, 8.178414, 16.828631], [5.513475, 5.81453, 17.138301], [3.900871, 3.70551, 18.082116], [5.505998, 8.621842, 18.899183], [3.922312, 6.487176, 19.43499], [5.511346, 4.391144, 20.15529], [3.916347, 6.001038, 0.439291], [5.518783, 3.891226, 1.144452], [3.929764, 1.76899, 1.669955], [5.491383, 6.701444, 2.485083], [3.930989, 4.575535, 3.433539], [5.557754, 2.199485, 3.709763], [2.427074, 6.806421, 5.015736], [5.554997, 8.385038, 14.770513], [3.970488, 6.223739, 14.269859], [5.567148, 4.147215, 13.45023], [3.975971, 9.101993, 12.718495], [5.558033, 6.952921, 12.060044], [3.974076, 4.843769, 11.347316], [5.559622, 2.724112, 10.606664], [3.9748, 7.670416, 9.949058], [5.55875, 5.549366, 9.209821], [3.974015, 3.441028, 8.493252], [5.560127, 1.292773, 7.837148], [3.982137, 6.250014, 7.11296], [5.555508, 4.171205, 6.282966], [3.978691, 2.013363, 5.775633], [0.843965, 3.593889, 15.554283], [7.113551, 8.175549, 16.828378], [8.680089, 5.81459, 17.138414], [7.063727, 3.707653, 18.077719], [8.672244, 8.621819, 18.899051], [7.088587, 6.489493, 19.446525], [8.650401, 4.391357, 20.156266], [7.080644, 6.018606, 0.438507], [8.659748, 3.892297, 1.14461], [7.088135, 1.789524, 1.661983], [8.630701, 6.704926, 2.486433], [7.096959, 4.572311, 3.421573], [8.670295, 2.204897, 3.712542], [5.587607, 6.799883, 5.008041], [8.724231, 8.384986, 14.770519], [7.139027, 6.224252, 14.268406], [8.736164, 4.147235, 13.450513], [7.1449, 9.101868, 12.71804], [8.726952, 6.952947, 12.060231], [7.14284, 4.843638, 11.347213], [8.728503, 2.724094, 10.606812], [7.143852, 7.669586, 9.948591], [8.727253, 5.54948, 9.210184], [7.142686, 3.440898, 8.494678], [8.730187, 1.292747, 7.837676], [7.1515, 6.247832, 7.106699], [8.721993, 4.171546, 6.284386], [7.13952, 2.006439, 5.784931]]}, "relaxed_by_dft_angstrom": {"symbols": ["W", "W", "W", "W", "W", "W", "W", "W", "W", "W", "W", "W", "W", "W", "W", "W", "W", "W", "W", "W", "W", "W", "W", "W", "W", "W", "W", "W", "W", "W", "W", "W", "W", "W", "W", "W", "W", "W", "W", "W", "W", "W", "W", "W", "W", "W", "W", "W", "W", "W", "W", "W", "W", "W", "W", "W", "W", "W", "W", "W", "W", "W", "W", "W", "W", "V", "W", "W", "W", "W", "W", "W", "W", "W", "W", "W", "W", "W", "W", "W", "W", "W", "W", "W"], "cell": [[9.5064, 0.0, 0.0], [0.0, 7.085652, 0.0], [0.0, 3.306638, 20.520443]], "positions": [[4.175968, 3.599725, 15.578507], [0.739541, 8.168185, 16.827711], [2.273989, 5.830696, 17.135831], [0.551987, 3.707968, 18.085754], [2.226543, 8.633134, 18.894977], [0.63904, 6.495931, 19.443425], [2.198989, 4.393131, 20.138331], [0.606135, 6.006474, 0.44241], [2.227502, 3.909816, 1.131863], [0.631696, 1.772279, 1.676485], [2.135231, 6.694296, 2.494042], [0.690205, 4.568923, 3.440114], [2.32619, 2.237798, 3.7318], [8.934476, 6.783179, 4.986747], [2.430901, 8.389029, 14.763958], [0.846722, 6.210257, 14.273571], [2.482003, 4.138359, 13.447726], [0.875943, 9.098319, 12.717842], [2.452795, 6.946304, 12.060148], [0.870723, 4.840435, 11.346314], [2.460708, 2.720543, 10.6057], [0.877508, 7.666957, 9.948222], [2.456688, 5.545765, 9.208754], [0.871323, 3.439573, 8.492082], [2.465684, 1.291256, 7.833291], [0.903198, 6.249791, 7.111813], [2.438999, 4.173701, 6.279698], [0.847672, 1.999944, 5.785209], [7.344156, 3.601999, 15.577183], [3.906985, 8.167301, 16.827296], [5.442239, 5.83312, 17.135121], [3.730701, 3.709956, 18.080494], [5.396677, 8.632696, 18.894076], [3.813697, 6.494924, 19.443305], [5.379573, 4.399015, 20.15095], [3.785531, 6.005256, 0.43923], [5.410135, 3.896343, 1.139686], [3.820758, 1.768493, 1.677093], [5.308876, 6.699677, 2.494621], [3.862877, 4.560135, 3.447106], [5.537874, 2.199326, 3.702753], [2.594939, 6.798579, 4.986749], [5.599818, 8.388017, 14.764209], [4.015376, 6.210559, 14.272691], [5.651263, 4.138123, 13.445419], [4.044086, 9.098216, 12.71749], [5.621188, 6.946522, 12.060388], [4.038756, 4.840191, 11.345684], [5.629144, 2.719864, 10.604861], [4.045179, 7.666784, 9.947318], [5.624542, 5.545418, 9.208875], [4.039685, 3.438737, 8.490649], [5.632221, 1.288456, 7.833978], [4.070231, 6.247299, 7.10894], [5.605908, 4.171012, 6.28044], [4.034398, 2.003219, 5.773035], [1.00367, 3.602237, 15.581665], [7.076084, 8.167116, 16.826624], [8.610972, 5.831419, 17.134691], [6.894073, 3.709687, 18.078862], [8.56236, 8.633307, 18.893244], [6.979885, 6.496205, 19.452647], [8.522817, 4.401355, 20.153436], [6.949338, 6.023753, 0.443104], [8.551814, 3.905216, 1.138774], [6.977999, 1.793779, 1.661356], [8.45601, 6.724257, 2.49555], [7.0318, 4.565642, 3.426682], [8.650358, 2.233525, 3.721493], [5.766552, 6.781182, 4.98432], [8.768983, 8.388476, 14.764889], [7.184345, 6.210475, 14.272055], [8.819967, 4.138233, 13.44586], [7.213228, 9.09807, 12.717667], [8.79042, 6.946485, 12.0609], [7.207555, 4.84029, 11.345927], [8.798134, 2.720171, 10.605581], [7.213946, 7.666351, 9.949123], [8.794497, 5.545685, 9.210382], [7.208101, 3.438537, 8.493734], [8.801868, 1.289013, 7.837727], [7.239777, 6.248401, 7.114507], [8.774044, 4.176289, 6.284443], [7.191729, 1.995291, 5.787513]]}}, {"cell": "Σ5(210) tilt boundary with one V", "site": "in place of one W, 0.1 Å from site 11, 14 neighbours at 2.64–3.27 Å and the next at 4.19", "energy_from_the_grain_eV": -0.023, "dft_version": "0.2.0", "k_mesh": [4, 5, 2], "energy_eV": -865868.6087637465, "stress_GPa": [[4.3109, 0.009, -0.0088], [0.009, 5.9522, -0.3071], [-0.0088, -0.3071, 0.2978]], "total_site_moment_bohr_magnetons": 0.0, "start_made_by": "relaxation in the learned potential PET-OMat", "start_angstrom": {"symbols": ["W", "W", "W", "W", "W", "W", "W", "W", "W", "W", "W", "W", "W", "W", "W", "W", "W", "W", "W", "W", "W", "W", "W", "W", "W", "W", "W", "W", "W", "W", "W", "W", "W", "W", "W", "W", "W", "W", "W", "W", "W", "W", "W", "W", "W", "W", "W", "W", "W", "W", "W", "W", "V", "W", "W", "W", "W", "W", "W", "W", "W", "W", "W", "W", "W", "W", "W", "W", "W", "W", "W", "W", "W", "W", "W", "W", "W", "W", "W", "W", "W", "W", "W", "W"], "cell": [[9.5064, 0.0, 0.0], [0.0, 7.085652, 0.0], [0.0, 3.306638, 20.520443]], "positions": [[4.009216, 3.591838, 15.543089], [0.777247, 8.172905, 16.821476], [2.346102, 5.809769, 17.129134], [0.731017, 3.700532, 18.069514], [2.338998, 8.616986, 18.893846], [0.754244, 6.483762, 19.431398], [2.33095, 4.382115, 20.137422], [0.747264, 6.001419, 0.435112], [2.338823, 3.898342, 1.139434], [0.753618, 1.769332, 1.681655], [2.31389, 6.686993, 2.497081], [0.761498, 4.571699, 3.444231], [2.369632, 2.216683, 3.755219], [8.756985, 6.803921, 5.021005], [2.385594, 8.38563, 14.762576], [0.800484, 6.22619, 14.259592], [2.396472, 4.150498, 13.444088], [0.805706, 9.104089, 12.71084], [2.391114, 6.956723, 12.048771], [0.803437, 4.846152, 11.341911], [2.391294, 2.726556, 10.603107], [0.804252, 7.671828, 9.946967], [2.393066, 5.549247, 9.207705], [0.802847, 3.445767, 8.497439], [2.39905, 1.295348, 7.844594], [0.81066, 6.25099, 7.116224], [2.387581, 4.178756, 6.293827], [0.799386, 2.0123, 5.801834], [7.17747, 3.591814, 15.54297], [3.945601, 8.17316, 16.821535], [5.515075, 5.810061, 17.128309], [3.899127, 3.70059, 18.069181], [5.507931, 8.617319, 18.893123], [3.922652, 6.483817, 19.430291], [5.500548, 4.38199, 20.135363], [3.916092, 6.002162, 0.434932], [5.507975, 3.899218, 1.136135], [3.923356, 1.768776, 1.677052], [5.483505, 6.687756, 2.497332], [3.931773, 4.578708, 3.436951], [5.528212, 2.219464, 3.750318], [2.422587, 6.803695, 5.021582], [5.554376, 8.385813, 14.764232], [3.969499, 6.226044, 14.261235], [5.565256, 4.148922, 13.443166], [3.975197, 9.104018, 12.711562], [5.55635, 6.956873, 12.052563], [3.973566, 4.846773, 11.342912], [5.557794, 2.722939, 10.593506], [3.985393, 7.677447, 9.933744], [5.556558, 5.560549, 9.206435], [3.982688, 3.434895, 8.493945], [5.558727, 1.299029, 7.837379], [3.988904, 6.263869, 7.11996], [5.551432, 4.171361, 6.304689], [3.983212, 2.005881, 5.817814], [0.839902, 3.591482, 15.542953], [7.115219, 8.173256, 16.821591], [8.684046, 5.809785, 17.129225], [7.069108, 3.700697, 18.069073], [8.676933, 8.617107, 18.893868], [7.092249, 6.483867, 19.430232], [8.670081, 4.382133, 20.137328], [7.084716, 6.00218, 0.434724], [8.677075, 3.898395, 1.13941], [7.090458, 1.768758, 1.677143], [8.653087, 6.687004, 2.496657], [7.097632, 4.579237, 3.436561], [8.686854, 2.216472, 3.755532], [5.589884, 6.810648, 5.026807], [8.723211, 8.385628, 14.762724], [7.137828, 6.225955, 14.261349], [8.73409, 4.150431, 13.443916], [7.142535, 9.103828, 12.711579], [8.721595, 6.956665, 12.048858], [7.139667, 4.846847, 11.342991], [8.724157, 2.72656, 10.603135], [7.129715, 7.677393, 9.933545], [8.719889, 5.549262, 9.207806], [7.129594, 3.434887, 8.494089], [8.71745, 1.295299, 7.844686], [7.138985, 6.263597, 7.119816], [8.716005, 4.178788, 6.293911], [7.122244, 2.00601, 5.817913]]}, "relaxed_by_dft_angstrom": {"symbols": ["W", "W", "W", "W", "W", "W", "W", "W", "W", "W", "W", "W", "W", "W", "W", "W", "W", "W", "W", "W", "W", "W", "W", "W", "W", "W", "W", "W", "W", "W", "W", "W", "W", "W", "W", "W", "W", "W", "W", "W", "W", "W", "W", "W", "W", "W", "W", "W", "W", "W", "W", "W", "V", "W", "W", "W", "W", "W", "W", "W", "W", "W", "W", "W", "W", "W", "W", "W", "W", "W", "W", "W", "W", "W", "W", "W", "W", "W", "W", "W", "W", "W", "W", "W"], "cell": [[9.5064, 0.0, 0.0], [0.0, 7.085652, 0.0], [0.0, 3.306638, 20.520443]], "positions": [[4.163272, 3.597287, 15.565894], [0.743028, 8.160059, 16.820475], [2.279879, 5.823093, 17.128785], [0.569959, 3.700175, 18.070691], [2.236339, 8.624353, 18.888564], [0.652808, 6.488408, 19.438762], [2.211114, 4.387925, 20.135566], [0.627562, 6.003193, 0.43635], [2.237366, 3.90225, 1.134973], [0.65157, 1.768025, 1.685573], [2.153671, 6.691214, 2.498609], [0.698114, 4.561372, 3.449598], [2.337123, 2.229213, 3.754635], [8.913439, 6.796881, 4.995502], [2.429313, 8.390193, 14.757285], [0.844347, 6.214906, 14.262983], [2.477104, 4.144241, 13.440319], [0.871088, 9.102497, 12.710666], [2.450983, 6.952862, 12.049561], [0.864518, 4.845837, 11.340125], [2.456429, 2.725542, 10.601724], [0.869993, 7.670499, 9.945897], [2.454531, 5.548942, 9.206415], [0.863662, 3.445667, 8.495267], [2.465988, 1.292913, 7.843486], [0.893646, 6.251212, 7.113213], [2.434168, 4.181936, 6.291589], [0.845179, 2.005083, 5.804356], [7.33117, 3.59828, 15.565624], [3.911392, 8.160946, 16.820339], [5.448819, 5.824163, 17.126938], [3.738399, 3.700183, 18.069631], [5.405595, 8.624929, 18.888275], [3.821433, 6.488652, 19.437357], [5.380523, 4.388293, 20.133437], [3.795817, 6.003602, 0.436116], [5.406804, 3.903458, 1.133809], [3.821793, 1.768292, 1.681525], [5.322578, 6.692172, 2.497902], [3.868738, 4.567666, 3.445703], [5.498128, 2.229954, 3.754546], [2.584774, 6.794279, 4.997054], [5.597976, 8.389884, 14.758509], [4.013073, 6.215364, 14.263543], [5.645806, 4.143575, 13.440091], [4.04041, 9.10264, 12.711205], [5.61685, 6.953115, 12.05191], [4.034423, 4.846051, 11.342273], [5.622836, 2.722182, 10.59325], [4.049266, 7.67521, 9.934912], [5.618609, 5.558391, 9.203677], [4.041566, 3.43717, 8.49418], [5.62581, 1.293851, 7.841183], [4.07235, 6.265025, 7.11892], [5.597024, 4.174607, 6.302786], [4.02841, 1.998369, 5.820588], [0.995393, 3.598626, 15.567145], [7.081367, 8.161617, 16.820676], [8.617486, 5.824328, 17.130266], [6.90875, 3.700734, 18.069347], [8.574571, 8.624237, 18.889346], [6.990536, 6.488792, 19.437673], [8.549822, 4.387986, 20.135462], [6.964548, 6.004064, 0.435699], [8.575068, 3.902209, 1.135675], [6.988654, 1.767972, 1.682295], [8.493083, 6.691133, 2.497061], [7.034877, 4.570474, 3.449524], [8.656326, 2.227572, 3.757721], [5.744961, 6.804466, 5.000648], [8.766614, 8.390862, 14.75773], [7.182269, 6.215911, 14.263287], [8.814572, 4.144111, 13.440114], [7.208244, 9.102499, 12.710952], [8.782461, 6.953133, 12.049433], [7.201487, 4.845828, 11.342193], [8.789639, 2.725523, 10.601588], [7.196408, 7.67502, 9.933084], [8.782117, 5.548953, 9.206317], [7.191696, 3.436295, 8.494167], [8.783878, 1.292372, 7.843737], [7.222022, 6.26227, 7.113688], [8.762704, 4.180417, 6.293867], [7.169371, 1.998001, 5.823892]]}}, {"cell": "Σ5(210) tilt boundary with one V", "site": "in place of one W, 0.1 Å from site 9, with like sites only 2.80 Å apart, 14 neighbours at 2.61–3.31 Å and the next at 4.27", "energy_from_the_grain_eV": -0.007, "dft_version": "0.2.0", "k_mesh": [4, 5, 2], "energy_eV": -865868.5918788976, "stress_GPa": [[4.254, -0.0281, -0.0828], [-0.0281, 5.9542, -0.2813], [-0.0828, -0.2813, 0.3533]], "total_site_moment_bohr_magnetons": 0.0, "start_made_by": "relaxation in the learned potential PET-OMat", "start_angstrom": {"symbols": ["W", "W", "W", "W", "W", "W", "W", "W", "W", "W", "W", "W", "W", "W", "W", "W", "W", "W", "W", "W", "W", "W", "W", "W", "W", "W", "W", "W", "W", "W", "W", "W", "W", "W", "W", "W", "W", "W", "W", "W", "W", "W", "W", "W", "W", "W", "W", "W", "W", "W", "W", "W", "W", "W", "W", "W", "W", "W", "W", "W", "W", "W", "V", "W", "W", "W", "W", "W", "W", "W", "W", "W", "W", "W", "W", "W", "W", "W", "W", "W", "W", "W", "W", "W"], "cell": [[9.5064, 0.0, 0.0], [0.0, 7.085652, 0.0], [0.0, 3.306638, 20.520443]], "positions": [[3.998093, 3.594813, 15.540362], [0.778338, 8.180503, 16.826866], [2.34889, 5.810344, 17.134446], [0.699732, 3.712079, 18.09774], [2.336606, 8.618841, 18.89552], [0.747393, 6.476478, 19.429292], [2.331442, 4.383028, 20.127993], [0.746975, 6.01407, 0.427081], [2.341311, 3.90199, 1.12724], [0.745811, 1.765013, 1.64741], [2.32255, 6.688561, 2.485674], [0.765146, 4.577088, 3.424336], [2.353975, 2.217526, 3.724982], [8.750155, 6.803328, 5.012144], [2.38487, 8.381497, 14.77133], [0.795761, 6.224712, 14.273179], [2.39012, 4.1469, 13.448227], [0.801093, 9.104332, 12.723421], [2.383011, 6.953031, 12.062685], [0.79761, 4.84443, 11.353057], [2.384467, 2.724552, 10.60961], [0.800235, 7.670662, 9.953841], [2.383363, 5.550224, 9.213907], [0.799224, 3.442017, 8.499585], [2.38641, 1.293661, 7.840777], [0.805951, 6.249682, 7.114018], [2.380606, 4.172631, 6.289552], [0.796814, 2.010103, 5.78889], [7.137228, 3.59372, 15.56934], [3.947724, 8.172721, 16.82944], [5.521905, 5.809338, 17.134622], [3.909358, 3.701285, 18.061397], [5.521076, 8.61879, 18.895844], [3.929073, 6.485841, 19.425487], [5.515011, 4.382863, 20.128273], [3.922964, 6.003111, 0.42816], [5.517661, 3.902049, 1.12741], [3.927907, 1.768772, 1.661703], [5.494155, 6.688405, 2.486159], [3.93474, 4.576304, 3.4243], [5.537624, 2.217088, 3.724793], [2.414301, 6.802665, 5.011595], [5.549354, 8.382045, 14.771071], [3.966045, 6.223665, 14.26853], [5.56106, 4.147061, 13.448204], [3.97039, 9.101647, 12.718485], [5.553527, 6.953159, 12.062676], [3.968445, 4.844316, 11.349035], [5.554538, 2.724564, 10.609621], [3.969215, 7.670339, 9.952009], [5.553528, 5.550267, 9.213894], [3.968218, 3.441779, 8.498204], [5.554064, 1.293682, 7.840791], [3.974818, 6.249194, 7.114335], [5.549299, 4.172552, 6.289164], [3.966065, 2.010565, 5.784439], [0.862638, 3.594613, 15.57134], [7.115523, 8.181273, 16.826746], [8.688246, 5.819063, 17.14819], [7.119102, 3.711482, 18.097377], [8.68168, 8.627396, 18.899587], [7.110945, 6.475961, 19.429339], [8.677035, 4.392718, 20.143497], [7.099041, 6.014111, 0.427424], [8.682898, 3.896501, 1.123204], [7.110086, 1.765036, 1.647227], [8.662091, 6.689287, 2.482424], [7.104576, 4.576607, 3.425177], [8.699081, 2.216741, 3.729468], [5.58001, 6.802342, 5.012081], [8.72037, 8.393359, 14.773742], [7.136226, 6.224963, 14.273017], [8.729175, 4.150886, 13.471234], [7.139935, 9.104273, 12.723151], [8.721533, 6.954174, 12.065674], [7.139318, 4.844454, 11.353058], [8.722785, 2.726047, 10.613843], [7.138324, 7.670708, 9.953861], [8.721706, 5.550495, 9.215206], [7.137301, 3.442005, 8.499582], [8.723417, 1.293822, 7.843097], [7.143886, 6.249719, 7.114333], [8.718057, 4.173408, 6.291042], [7.135283, 2.010141, 5.78868]]}, "relaxed_by_dft_angstrom": {"symbols": ["W", "W", "W", "W", "W", "W", "W", "W", "W", "W", "W", "W", "W", "W", "W", "W", "W", "W", "W", "W", "W", "W", "W", "W", "W", "W", "W", "W", "W", "W", "W", "W", "W", "W", "W", "W", "W", "W", "W", "W", "W", "W", "W", "W", "W", "W", "W", "W", "W", "W", "W", "W", "W", "W", "W", "W", "W", "W", "W", "W", "W", "W", "V", "W", "W", "W", "W", "W", "W", "W", "W", "W", "W", "W", "W", "W", "W", "W", "W", "W", "W", "W", "W", "W"], "cell": [[9.5064, 0.0, 0.0], [0.0, 7.085652, 0.0], [0.0, 3.306638, 20.520443]], "positions": [[4.148618, 3.599212, 15.571046], [0.745201, 8.178336, 16.825173], [2.284091, 5.830202, 17.125307], [0.547154, 3.710922, 18.104187], [2.238232, 8.626863, 18.89148], [0.653007, 6.486988, 19.43467], [2.211587, 4.390238, 20.130338], [0.630545, 6.010584, 0.432653], [2.241989, 3.904365, 1.126026], [0.647035, 1.760902, 1.654524], [2.158228, 6.688261, 2.49141], [0.703613, 4.562218, 3.44466], [2.329778, 2.222854, 3.730002], [8.917753, 6.790447, 4.989955], [2.424386, 8.391509, 14.768147], [0.842503, 6.212163, 14.277404], [2.467559, 4.140335, 13.450657], [0.864818, 9.102633, 12.722531], [2.442089, 6.950255, 12.064033], [0.859694, 4.844399, 11.35073], [2.449073, 2.725112, 10.609161], [0.864932, 7.670899, 9.953067], [2.444542, 5.550568, 9.212588], [0.859223, 3.444559, 8.497249], [2.452663, 1.294613, 7.840661], [0.890044, 6.252587, 7.111771], [2.427653, 4.17724, 6.284902], [0.844207, 2.003808, 5.79175], [7.31546, 3.586808, 15.577655], [3.915412, 8.166256, 16.82666], [5.456592, 5.824272, 17.128736], [3.745237, 3.705785, 18.071853], [5.419019, 8.627677, 18.89], [3.830956, 6.4906, 19.430946], [5.397104, 4.389081, 20.129187], [3.803991, 6.00234, 0.431401], [5.419783, 3.904533, 1.123679], [3.828634, 1.764489, 1.668029], [5.334311, 6.68781, 2.492072], [3.87088, 4.559437, 3.432062], [5.507484, 2.224351, 3.726682], [2.57726, 6.790748, 4.990322], [5.592601, 8.388731, 14.764507], [4.00759, 6.214069, 14.274586], [5.639133, 4.141281, 13.447873], [4.032684, 9.10217, 12.718709], [5.611563, 6.950237, 12.063072], [4.028311, 4.844926, 11.349913], [5.617672, 2.725006, 10.608413], [4.0337, 7.671152, 9.951322], [5.613874, 5.550635, 9.212022], [4.028205, 3.444973, 8.497139], [5.621168, 1.294214, 7.841006], [4.058325, 6.253133, 7.113886], [5.596562, 4.176029, 6.285801], [4.013908, 2.005006, 5.791038], [0.986618, 3.603556, 15.59504], [7.080412, 8.174959, 16.823075], [8.618026, 5.822242, 17.148353], [6.94687, 3.714071, 18.088254], [8.576691, 8.639648, 18.896136], [7.010459, 6.486512, 19.435338], [8.559615, 4.395205, 20.135405], [6.977117, 6.012688, 0.432305], [8.58368, 3.899888, 1.120766], [7.007989, 1.761799, 1.653916], [8.502191, 6.694922, 2.486462], [7.039315, 4.562037, 3.440204], [8.669723, 2.219951, 3.729389], [5.737577, 6.795346, 4.992287], [8.762787, 8.387735, 14.766678], [7.176337, 6.215534, 14.269283], [8.808262, 4.142202, 13.451006], [7.202089, 9.10231, 12.719372], [8.779932, 6.95114, 12.06425], [7.197227, 4.844207, 11.348312], [8.786768, 2.72517, 10.609117], [7.202519, 7.670849, 9.951395], [8.782495, 5.550878, 9.211877], [7.197333, 3.44417, 8.496251], [8.790096, 1.294023, 7.840299], [7.226969, 6.251613, 7.110276], [8.765348, 4.177083, 6.283736], [7.183433, 2.002907, 5.791312]]}}], "run_times": ["r²SCAN equation of state in the DFT code (1 atoms): 12 s on 16 vCPUs (Intel Xeon).", "vibrations with the learned potential PET-OMat (128 atoms): 84 s on 16 vCPUs (AMD EPYC).", "search for sites, and vibrations, with the learned potential PET-OMat, 4 runs (84 to 128 atoms): 121 to 163 s each on 16 vCPUs (AMD EPYC).", "r²SCAN relaxation, 3 runs (84 to 128 atoms): 60 to 281 s each on 16 vCPUs (AMD EPYC, Intel Xeon).", "r²SCAN relaxation, 11 runs (84 to 128 atoms): 114 to 15,579 s each on 60 vCPUs (AMD EPYC, Intel Xeon).", "search for the boundary's structure with the learned potential PET-OMat, 3 runs (84 to 108 atoms): 39 to 58 s each on 16 vCPUs (AMD EPYC, Intel Xeon)."]}